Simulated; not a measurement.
{"material": "Mg in Al at 850 K", "family": "solutes at the grain boundaries of a chip's metals", "design": {"metal": "Al", "solute": "Mg", "kelvin": 850}, "subject": "A solute's segregation to high-angle grain boundaries of a metal", "method": "The DFT code: r²SCAN with PAW at 420 eV and Gaussian smearing of 0.2 eV, extrapolated to none, with spin where the host is Ni, and a starting spin on solutes that may keep one. One solute lies in a cube of 108 atoms, or at one of three high-angle boundaries in a periodic bicrystal of 88 to 100. The learned potential PET-OMat (or PET-MAD, for O and F in Ni) picks up to four sites at each, and DFT relaxes them. The boundaries' widths, the harmonic vibrations and the thermal expansion come from such a potential. White and Coghlan's isotherm combines the sites. Each energy is corrected, from DFT's stress, for the strain that the cell would release if the grain could swell or the boundary widen. The boundary's stiffness is the potential's.", "check_against_measurements": {"summary": "Fourteen pairs, eleven in Cu or Ni and one each in Al, Pt and Nb, were compared with tracer diffusion, Auger spectra, microanalysis and boundary energies (among them Divinski and co-workers' on Ag, Bi, Ge and Ni in Cu), whose methods can differ by 0.3 eV, and by 0.9 for Fe in Cu. The change between two solutes, which was tested only in Cu and Ni, was 0.28 eV off, against 0.46 for predicting no change (in Cu alone, 0.27 against 0.34), with 17 of 18 large changes in the right direction, and our values were on average 0.2 eV too strong, and up to 0.5, or 0.7 for Co in Nb, a metal that isn't offered because one of our boundaries in it is unsound. The measured values were about 0.6 of ours, so the error grows with the strength, and none stronger than −1.1 eV was checked outside Fe. In Fe, which isn't offered, ten pairs did worse than predicting no change (0.55 against 0.35). Six more pairs, whose measurements are probably only bounds, came out 0.2 to 0.7 eV stronger than those, and nothing checks a solute in Ag, the deepest site or the added volume. The clean boundaries' energies, which the reports print, failed a check against hot metals (0.92 J/m² in Cu, against 0.63).", "properties": {"free energy of segregation to the boundaries": {"bar": "missed, with an error in a change of 0.28 eV on the fourteen pairs that we picked after seeing the measurements and before calculating, which is just at the bar and beats the 0.46 of predicting no change, and of 0.47 eV, with 12 of 18 large changes in the right direction, under the rules as first written, where predicting no change gives 0.39", "least_change_taken_as_resolved": "0.55 eV"}}, "failed": {"a clean boundary's energy": "an error in a change of 0.60 in the logarithm, against a bar of 0.30 and 0.50 for predicting no change"}}, "limits": "Three ordered boundaries stand for a polycrystal's. The sites fill independently, so solutes neither attract nor repel one another, beyond their own images 7 to 10 Å away. Whether the solute would dissolve or precipitate isn't tested. A site is set aside if the boundary rebuilds around it and stays so without the solute. In the small cell one grain can slide about 1 Å towards a solute. Such sites are kept, and their number is rough. A solute with no preference comes out near −0.05 eV, since the sites that are counted can make several monolayers. A solute with spin starts from one state in each cell, and no lower one is sought. In test cells of non-magnetic metals, of which only Cu's had a grain boundary, other starts lowered none by more than 0.13 eV, except Co in Au (0.7 eV).", "values": [{"property": "volume that one dissolved atom adds", "value": 5.551, "unit": "Å³"}, {"property": "free energy of segregation to the boundaries", "value": -0.316, "unit": "eV"}, {"property": "segregation energy at the deepest site that was calculated", "value": -0.421, "unit": "eV"}], "free_energy_of_segregation_eV_by_kelvin": {"400": -0.342, "500": -0.328, "600": -0.319, "700": -0.314, "800": -0.314, "900": -0.318}, "report": "Al is fcc here, with a = 3.993 Å and a bulk modulus of 92 GPa.\nIn the grain, Mg (in place of one Al, 12 neighbours at 2.86 Å and the next at 4.00) changes the volume by +5.55 Å³, or +35% of one Al atom's. The learned potential PET-OMat relaxed that cell, and r²SCAN's forces on it were too small to ask for a further step.\nThe energy to move one Mg from the grain to each site, without vibrations, so that a negative one attracts it. The learned potential PET-OMat picked and first relaxed these sites, and r²SCAN in the DFT code relaxed them further wherever its forces asked for that. A site's number names a place in that clean boundary, and is the same for every solute in this metal. Its count can take in other sites that are nearly alike.\n  Σ5(210) tilt, clean 0.66 J/m² at 0 K:\n    -0.42 eV, counted as 5.6 sites/nm² (in place of one Al, 0.0 Å from site 2, 12 neighbours at 2.98–3.05 Å and the next at 3.99)\n    -0.16 eV, counted as 11.2 sites/nm² (in place of one Al, 0.3 Å from site 3, 11 neighbours at 2.82–3.11 Å and the next at 3.66)\n    -0.05 eV, counted as 11.2 sites/nm² (in place of one Al, 0.0 Å from site 4, 12 neighbours at 2.78–3.03 Å and the next at 3.88)\n  Σ9(221) tilt, clean 0.61 J/m² at 0 K:\n    -0.42 eV, counted as 4.2 sites/nm² (in place of one Al, 0.4 Å from site 4, with like sites only 2.82 Å apart, 14 neighbours at 2.87–3.30 Å and the next at 4.29)\n    -0.39 eV, counted as 4.2 sites/nm² (in place of one Al, 0.4 Å from site 5, with like sites only 2.82 Å apart, 14 neighbours at 2.87–3.30 Å and the next at 4.33)\n    -0.09 eV, counted as 8.4 sites/nm² (in place of one Al, 0.3 Å from site 3, with like sites only 2.82 Å apart, 10 neighbours at 2.69–3.00 Å and the next at 3.36)\n  Σ5(100) twist, clean 0.49 J/m² at 0 K:\n    -0.27 eV, counted as 5.0 sites/nm² (in place of one Al, 0.0 Å from site 2, 12 neighbours at 2.92–2.98 Å and the next at 3.96)\n    -0.04 eV, counted as 22.6 sites/nm² (in place of one Al, 0.0 Å from site 3, with like sites only 2.79 Å apart, 12 neighbours at 2.80–2.98 Å and the next at 3.92)\n    +0.02 eV, counted as 20.1 sites/nm² (in place of one Al, 0.3 Å from site 1, with like sites only 2.62 Å apart, 11 neighbours at 2.70–3.25 Å and the next at 3.63)\n    Sites set aside, since the metal stayed rebuilt in the potential once the solute was gone: 1.\nTo the three boundaries together, at 850 K and a quarter of a monolayer, the free energy of segregation is -0.32 eV. It would be -0.29 without the vibrations and thermal expansion, which are the learned potential's, on the structures that it relaxed.\nThe isotherm gives every solute a lone atom's energy, even on neighbouring sites. If only every second one could fill where like sites are marked as close, and no site but those listed, the free energy would be -0.24 eV.", "cells": [{"cell": "clean grain", "dft_version": "0.2.0", "k_mesh": [8, 8, 8], "energy_eV": -58364.29508489518, "stress_GPa": [[-0.036, 0.0, -0.0], [0.0, -0.036, 0.0], [-0.0, 0.0, -0.036]], "total_site_moment_bohr_magnetons": 0.0, "start_made_by": "the ideal lattice", "start_angstrom": {"symbols": ["Al", "Al", "Al", "Al", "Al", "Al", "Al", "Al", "Al", "Al", "Al", "Al", "Al", "Al", "Al", "Al", "Al", "Al", "Al", "Al", "Al", "Al", "Al", "Al", "Al", "Al", "Al", "Al", "Al", "Al", "Al", "Al", "Al", "Al", "Al", "Al", "Al", "Al", "Al", "Al", "Al", "Al", "Al", "Al", "Al", "Al", "Al", "Al", "Al", "Al", "Al", "Al", "Al", "Al", "Al", "Al", "Al", "Al", "Al", "Al", "Al", "Al", "Al", "Al", "Al", "Al", "Al", "Al", "Al", "Al", "Al", "Al", "Al", "Al", "Al", "Al", "Al", "Al", "Al", "Al", "Al", "Al", "Al", "Al", "Al", "Al", "Al", "Al", "Al", "Al", "Al", "Al", "Al", "Al", "Al", "Al", "Al", "Al", "Al", "Al", "Al", "Al", "Al", "Al", "Al", "Al", "Al", "Al"], "cell": [[11.9796, 0.0, 0.0], [0.0, 11.9796, 0.0], [0.0, 0.0, 11.9796]], "positions": [[0.0, 0.0, 0.0], [0.0, 1.9966, 1.9966], [1.9966, 0.0, 1.9966], [1.9966, 1.9966, 0.0], [0.0, 0.0, 3.9932], [0.0, 1.9966, 5.9898], [1.9966, 0.0, 5.9898], [1.9966, 1.9966, 3.9932], [0.0, 0.0, 7.9864], [0.0, 1.9966, 9.983], [1.9966, 0.0, 9.983], [1.9966, 1.9966, 7.9864], [0.0, 3.9932, 0.0], [0.0, 5.9898, 1.9966], [1.9966, 3.9932, 1.9966], [1.9966, 5.9898, 0.0], [0.0, 3.9932, 3.9932], [0.0, 5.9898, 5.9898], [1.9966, 3.9932, 5.9898], [1.9966, 5.9898, 3.9932], [0.0, 3.9932, 7.9864], [0.0, 5.9898, 9.983], [1.9966, 3.9932, 9.983], [1.9966, 5.9898, 7.9864], [0.0, 7.9864, 0.0], [0.0, 9.983, 1.9966], [1.9966, 7.9864, 1.9966], [1.9966, 9.983, 0.0], [0.0, 7.9864, 3.9932], [0.0, 9.983, 5.9898], [1.9966, 7.9864, 5.9898], [1.9966, 9.983, 3.9932], [0.0, 7.9864, 7.9864], [0.0, 9.983, 9.983], [1.9966, 7.9864, 9.983], [1.9966, 9.983, 7.9864], [3.9932, 0.0, 0.0], [3.9932, 1.9966, 1.9966], [5.9898, 0.0, 1.9966], [5.9898, 1.9966, 0.0], [3.9932, 0.0, 3.9932], [3.9932, 1.9966, 5.9898], [5.9898, 0.0, 5.9898], [5.9898, 1.9966, 3.9932], [3.9932, 0.0, 7.9864], [3.9932, 1.9966, 9.983], [5.9898, 0.0, 9.983], [5.9898, 1.9966, 7.9864], [3.9932, 3.9932, 0.0], [3.9932, 5.9898, 1.9966], [5.9898, 3.9932, 1.9966], [5.9898, 5.9898, 0.0], [3.9932, 3.9932, 3.9932], [3.9932, 5.9898, 5.9898], [5.9898, 3.9932, 5.9898], [5.9898, 5.9898, 3.9932], [3.9932, 3.9932, 7.9864], [3.9932, 5.9898, 9.983], [5.9898, 3.9932, 9.983], [5.9898, 5.9898, 7.9864], [3.9932, 7.9864, 0.0], [3.9932, 9.983, 1.9966], [5.9898, 7.9864, 1.9966], [5.9898, 9.983, 0.0], [3.9932, 7.9864, 3.9932], [3.9932, 9.983, 5.9898], [5.9898, 7.9864, 5.9898], [5.9898, 9.983, 3.9932], [3.9932, 7.9864, 7.9864], [3.9932, 9.983, 9.983], [5.9898, 7.9864, 9.983], [5.9898, 9.983, 7.9864], [7.9864, 0.0, 0.0], [7.9864, 1.9966, 1.9966], [9.983, 0.0, 1.9966], [9.983, 1.9966, 0.0], [7.9864, 0.0, 3.9932], [7.9864, 1.9966, 5.9898], [9.983, 0.0, 5.9898], [9.983, 1.9966, 3.9932], [7.9864, 0.0, 7.9864], [7.9864, 1.9966, 9.983], [9.983, 0.0, 9.983], [9.983, 1.9966, 7.9864], [7.9864, 3.9932, 0.0], [7.9864, 5.9898, 1.9966], [9.983, 3.9932, 1.9966], [9.983, 5.9898, 0.0], [7.9864, 3.9932, 3.9932], [7.9864, 5.9898, 5.9898], [9.983, 3.9932, 5.9898], [9.983, 5.9898, 3.9932], [7.9864, 3.9932, 7.9864], [7.9864, 5.9898, 9.983], [9.983, 3.9932, 9.983], [9.983, 5.9898, 7.9864], [7.9864, 7.9864, 0.0], [7.9864, 9.983, 1.9966], [9.983, 7.9864, 1.9966], [9.983, 9.983, 0.0], [7.9864, 7.9864, 3.9932], [7.9864, 9.983, 5.9898], [9.983, 7.9864, 5.9898], [9.983, 9.983, 3.9932], [7.9864, 7.9864, 7.9864], [7.9864, 9.983, 9.983], [9.983, 7.9864, 9.983], [9.983, 9.983, 7.9864]]}, "relaxed_by_dft_angstrom": {"symbols": ["Al", "Al", "Al", "Al", "Al", "Al", "Al", "Al", "Al", "Al", "Al", "Al", "Al", "Al", "Al", "Al", "Al", "Al", "Al", "Al", "Al", "Al", "Al", "Al", "Al", "Al", "Al", "Al", "Al", "Al", "Al", "Al", "Al", "Al", "Al", "Al", "Al", "Al", "Al", "Al", "Al", "Al", "Al", "Al", "Al", "Al", "Al", "Al", "Al", "Al", "Al", "Al", "Al", "Al", "Al", "Al", "Al", "Al", "Al", "Al", "Al", "Al", "Al", "Al", "Al", "Al", "Al", "Al", "Al", "Al", "Al", "Al", "Al", "Al", "Al", "Al", "Al", "Al", "Al", "Al", "Al", "Al", "Al", "Al", "Al", "Al", "Al", "Al", "Al", "Al", "Al", "Al", "Al", "Al", "Al", "Al", "Al", "Al", "Al", "Al", "Al", "Al", "Al", "Al", "Al", "Al", "Al", "Al"], "cell": [[11.9796, 0.0, 0.0], [0.0, 11.9796, 0.0], [0.0, 0.0, 11.9796]], "positions": [[0.0, 0.0, -0.0], [0.0, 1.9966, 1.9966], [1.9966, 0.0, 1.9966], [1.9966, 1.9966, -0.0], [0.0, 0.0, 3.9932], [0.0, 1.9966, 5.9898], [1.9966, 0.0, 5.9898], [1.9966, 1.9966, 3.9932], [0.0, 0.0, 7.9864], [0.0, 1.9966, 9.983], [1.9966, 0.0, 9.983], [1.9966, 1.9966, 7.9864], [0.0, 3.9932, -0.0], [0.0, 5.9898, 1.9966], [1.9966, 3.9932, 1.9966], [1.9966, 5.9898, -0.0], [0.0, 3.9932, 3.9932], [0.0, 5.9898, 5.9898], [1.9966, 3.9932, 5.9898], [1.9966, 5.9898, 3.9932], [0.0, 3.9932, 7.9864], [0.0, 5.9898, 9.983], [1.9966, 3.9932, 9.983], [1.9966, 5.9898, 7.9864], [0.0, 7.9864, -0.0], [0.0, 9.983, 1.9966], [1.9966, 7.9864, 1.9966], [1.9966, 9.983, -0.0], [0.0, 7.9864, 3.9932], [0.0, 9.983, 5.9898], [1.9966, 7.9864, 5.9898], [1.9966, 9.983, 3.9932], [0.0, 7.9864, 7.9864], [0.0, 9.983, 9.983], [1.9966, 7.9864, 9.983], [1.9966, 9.983, 7.9864], [3.9932, 0.0, -0.0], [3.9932, 1.9966, 1.9966], [5.9898, 0.0, 1.9966], [5.9898, 1.9966, -0.0], [3.9932, 0.0, 3.9932], [3.9932, 1.9966, 5.9898], [5.9898, 0.0, 5.9898], [5.9898, 1.9966, 3.9932], [3.9932, 0.0, 7.9864], [3.9932, 1.9966, 9.983], [5.9898, 0.0, 9.983], [5.9898, 1.9966, 7.9864], [3.9932, 3.9932, -0.0], [3.9932, 5.9898, 1.9966], [5.9898, 3.9932, 1.9966], [5.9898, 5.9898, -0.0], [3.9932, 3.9932, 3.9932], [3.9932, 5.9898, 5.9898], [5.9898, 3.9932, 5.9898], [5.9898, 5.9898, 3.9932], [3.9932, 3.9932, 7.9864], [3.9932, 5.9898, 9.983], [5.9898, 3.9932, 9.983], [5.9898, 5.9898, 7.9864], [3.9932, 7.9864, -0.0], [3.9932, 9.983, 1.9966], [5.9898, 7.9864, 1.9966], [5.9898, 9.983, -0.0], [3.9932, 7.9864, 3.9932], [3.9932, 9.983, 5.9898], [5.9898, 7.9864, 5.9898], [5.9898, 9.983, 3.9932], [3.9932, 7.9864, 7.9864], [3.9932, 9.983, 9.983], [5.9898, 7.9864, 9.983], [5.9898, 9.983, 7.9864], [7.9864, 0.0, -0.0], [7.9864, 1.9966, 1.9966], [9.983, 0.0, 1.9966], [9.983, 1.9966, -0.0], [7.9864, 0.0, 3.9932], [7.9864, 1.9966, 5.9898], [9.983, 0.0, 5.9898], [9.983, 1.9966, 3.9932], [7.9864, 0.0, 7.9864], [7.9864, 1.9966, 9.983], [9.983, 0.0, 9.983], [9.983, 1.9966, 7.9864], [7.9864, 3.9932, -0.0], [7.9864, 5.9898, 1.9966], [9.983, 3.9932, 1.9966], [9.983, 5.9898, -0.0], [7.9864, 3.9932, 3.9932], [7.9864, 5.9898, 5.9898], [9.983, 3.9932, 5.9898], [9.983, 5.9898, 3.9932], [7.9864, 3.9932, 7.9864], [7.9864, 5.9898, 9.983], [9.983, 3.9932, 9.983], [9.983, 5.9898, 7.9864], [7.9864, 7.9864, -0.0], [7.9864, 9.983, 1.9966], [9.983, 7.9864, 1.9966], [9.983, 9.983, -0.0], [7.9864, 7.9864, 3.9932], [7.9864, 9.983, 5.9898], [9.983, 7.9864, 5.9898], [9.983, 9.983, 3.9932], [7.9864, 7.9864, 7.9864], [7.9864, 9.983, 9.983], [9.983, 7.9864, 9.983], [9.983, 9.983, 7.9864]]}}, {"cell": "grain with one Mg", "site": "in place of one Al, 12 neighbours at 2.86 Å and the next at 4.00", "energy_from_the_grain_eV": 0.0, "k_mesh": [8, 8, 8], "energy_eV": -59750.13090170145, "stress_GPa": [[-0.3324, 0.0, -0.0], [0.0, -0.3324, -0.0], [-0.0, -0.0, -0.3324]], "total_site_moment_bohr_magnetons": 0.0, "start_made_by": "relaxation in the learned potential PET-OMat", "start_angstrom": {"symbols": ["Mg", "Al", "Al", "Al", "Al", "Al", "Al", "Al", "Al", "Al", "Al", "Al", "Al", "Al", "Al", "Al", "Al", "Al", "Al", "Al", "Al", "Al", "Al", "Al", "Al", "Al", "Al", "Al", "Al", "Al", "Al", "Al", "Al", "Al", "Al", "Al", "Al", "Al", "Al", "Al", "Al", "Al", "Al", "Al", "Al", "Al", "Al", "Al", "Al", "Al", "Al", "Al", "Al", "Al", "Al", "Al", "Al", "Al", "Al", "Al", "Al", "Al", "Al", "Al", "Al", "Al", "Al", "Al", "Al", "Al", "Al", "Al", "Al", "Al", "Al", "Al", "Al", "Al", "Al", "Al", "Al", "Al", "Al", "Al", "Al", "Al", "Al", "Al", "Al", "Al", "Al", "Al", "Al", "Al", "Al", "Al", "Al", "Al", "Al", "Al", "Al", "Al", "Al", "Al", "Al", "Al", "Al", "Al"], "cell": [[11.9796, 0.0, 0.0], [0.0, 11.9796, 0.0], [0.0, 0.0, 11.9796]], "positions": [[0.001141, 0.002503, 0.005775], [0.001141, 2.025707, 2.028978], [2.024345, 0.002503, 2.028978], [2.024345, 2.025707, 0.005775], [0.001141, 0.002503, 4.004772], [0.001141, 2.000969, 5.995575], [1.999607, 0.002503, 5.995575], [2.00221, 2.003572, 4.00672], [0.001141, 0.002503, 7.986379], [0.001141, 2.025707, 9.962172], [2.024345, 0.002503, 9.962172], [2.00221, 2.003572, 7.98443], [0.001141, 4.0015, 0.005775], [0.001141, 5.992303, 2.004241], [2.00221, 4.003448, 2.006844], [1.999607, 5.992303, 0.005775], [0.001141, 4.002468, 4.00574], [0.001141, 5.992303, 5.995575], [1.998672, 3.997804, 5.995575], [1.998672, 5.992303, 4.001075], [0.001141, 4.002468, 7.98541], [0.001141, 5.992303, 9.986909], [2.00221, 4.003448, 9.984306], [1.998672, 5.992303, 7.990075], [0.001141, 7.983107, 0.005775], [0.001141, 9.9589, 2.028978], [2.00221, 7.981158, 2.006844], [2.024345, 9.9589, 0.005775], [0.001141, 7.982138, 4.00574], [0.001141, 9.983638, 5.995575], [1.998672, 7.986803, 5.995575], [2.00221, 9.981034, 4.00672], [0.001141, 7.982138, 7.98541], [0.001141, 9.9589, 9.962172], [2.00221, 7.981158, 9.984306], [2.00221, 9.981034, 7.98443], [4.000138, 0.002503, 0.005775], [4.002087, 2.003572, 2.006844], [5.990941, 0.002503, 2.004241], [5.990941, 2.000969, 0.005775], [4.001106, 0.002503, 4.00574], [3.996442, 2.000034, 5.995575], [5.990941, 0.002503, 5.995575], [5.990941, 2.000034, 4.001075], [4.001106, 0.002503, 7.98541], [4.002087, 2.003572, 9.984306], [5.990941, 0.002503, 9.986909], [5.990941, 2.000034, 7.990075], [4.001106, 4.002468, 0.005775], [3.996442, 5.992303, 2.003306], [5.990941, 3.997804, 2.003306], [5.990941, 5.992303, 0.005775], [3.995756, 3.997118, 4.00039], [3.994715, 5.992303, 5.995575], [5.990941, 3.996077, 5.995575], [5.990941, 5.992303, 3.999349], [3.995756, 3.997118, 7.990761], [3.996442, 5.992303, 9.987844], [5.990941, 3.997804, 9.987844], [5.990941, 5.992303, 7.991801], [4.001106, 7.982138, 0.005775], [4.002087, 9.981034, 2.006844], [5.990941, 7.986803, 2.003306], [5.990941, 9.983638, 0.005775], [3.995756, 7.987489, 4.00039], [3.996442, 9.984572, 5.995575], [5.990941, 7.988529, 5.995575], [5.990941, 9.984572, 4.001075], [3.995756, 7.987489, 7.990761], [4.002087, 9.981034, 9.984306], [5.990941, 7.986803, 9.987844], [5.990941, 9.984572, 7.990075], [7.981745, 0.002503, 0.005775], [7.979796, 2.003572, 2.006844], [9.957538, 0.002503, 2.028978], [9.957538, 2.025707, 0.005775], [7.980777, 0.002503, 4.00574], [7.985441, 2.000034, 5.995575], [9.982276, 0.002503, 5.995575], [9.979673, 2.003572, 4.00672], [7.980777, 0.002503, 7.98541], [7.979796, 2.003572, 9.984306], [9.957538, 0.002503, 9.962172], [9.979673, 2.003572, 7.98443], [7.980777, 4.002468, 0.005775], [7.985441, 5.992303, 2.003306], [9.979673, 4.003448, 2.006844], [9.982276, 5.992303, 0.005775], [7.986127, 3.997118, 4.00039], [7.987167, 5.992303, 5.995575], [9.98321, 3.997804, 5.995575], [9.98321, 5.992303, 4.001075], [7.986127, 3.997118, 7.990761], [7.985441, 5.992303, 9.987844], [9.979673, 4.003448, 9.984306], [9.98321, 5.992303, 7.990075], [7.980777, 7.982138, 0.005775], [7.979796, 9.981034, 2.006844], [9.979673, 7.981158, 2.006844], [9.957538, 9.9589, 0.005775], [7.986127, 7.987489, 4.00039], [7.985441, 9.984572, 5.995575], [9.98321, 7.986803, 5.995575], [9.979673, 9.981034, 4.00672], [7.986127, 7.987489, 7.990761], [7.979796, 9.981034, 9.984306], [9.979673, 7.981158, 9.984306], [9.979673, 9.981034, 7.98443]]}, "relaxed_by_dft_angstrom": {"symbols": ["Mg", "Al", "Al", "Al", "Al", "Al", "Al", "Al", "Al", "Al", "Al", "Al", "Al", "Al", "Al", "Al", "Al", "Al", "Al", "Al", "Al", "Al", "Al", "Al", "Al", "Al", "Al", "Al", "Al", "Al", "Al", "Al", "Al", "Al", "Al", "Al", "Al", "Al", "Al", "Al", "Al", "Al", "Al", "Al", "Al", "Al", "Al", "Al", "Al", "Al", "Al", "Al", "Al", "Al", "Al", "Al", "Al", "Al", "Al", "Al", "Al", "Al", "Al", "Al", "Al", "Al", "Al", "Al", "Al", "Al", "Al", "Al", "Al", "Al", "Al", "Al", "Al", "Al", "Al", "Al", "Al", "Al", "Al", "Al", "Al", "Al", "Al", "Al", "Al", "Al", "Al", "Al", "Al", "Al", "Al", "Al", "Al", "Al", "Al", "Al", "Al", "Al", "Al", "Al", "Al", "Al", "Al", "Al"], "cell": [[11.9796, 0.0, 0.0], [0.0, 11.9796, 0.0], [0.0, 0.0, 11.9796]], "positions": [[0.001141, 0.002503, 0.005775], [0.001141, 2.025706, 2.028978], [2.024345, 0.002503, 2.028978], [2.024345, 2.025706, 0.005775], [0.001141, 0.002503, 4.004772], [0.001141, 2.000969, 5.995575], [1.999607, 0.002503, 5.995575], [2.00221, 2.003572, 4.00672], [0.001141, 0.002503, 7.986379], [0.001141, 2.025706, 9.962172], [2.024345, 0.002503, 9.962172], [2.00221, 2.003572, 7.98443], [0.001141, 4.0015, 0.005775], [0.001141, 5.992303, 2.004241], [2.00221, 4.003448, 2.006844], [1.999607, 5.992303, 0.005775], [0.001141, 4.002468, 4.00574], [0.001141, 5.992303, 5.995575], [1.998672, 3.997803, 5.995575], [1.998672, 5.992303, 4.001075], [0.001141, 4.002468, 7.98541], [0.001141, 5.992303, 9.986909], [2.00221, 4.003448, 9.984306], [1.998672, 5.992303, 7.990075], [0.001141, 7.983107, 0.005775], [0.001141, 9.9589, 2.028978], [2.00221, 7.981158, 2.006844], [2.024345, 9.9589, 0.005775], [0.001141, 7.982138, 4.00574], [0.001141, 9.983637, 5.995575], [1.998672, 7.986803, 5.995575], [2.00221, 9.981034, 4.00672], [0.001141, 7.982138, 7.98541], [0.001141, 9.9589, 9.962172], [2.00221, 7.981158, 9.984306], [2.00221, 9.981034, 7.98443], [4.000138, 0.002503, 0.005775], [4.002086, 2.003572, 2.006844], [5.990941, 0.002503, 2.004241], [5.990941, 2.000969, 0.005775], [4.001106, 0.002503, 4.00574], [3.996442, 2.000034, 5.995575], [5.990941, 0.002503, 5.995575], [5.990941, 2.000034, 4.001075], [4.001106, 0.002503, 7.98541], [4.002086, 2.003572, 9.984306], [5.990941, 0.002503, 9.986909], [5.990941, 2.000034, 7.990075], [4.001106, 4.002468, 0.005775], [3.996442, 5.992303, 2.003306], [5.990941, 3.997803, 2.003306], [5.990941, 5.992303, 0.005775], [3.995756, 3.997118, 4.00039], [3.994715, 5.992303, 5.995575], [5.990941, 3.996077, 5.995575], [5.990941, 5.992303, 3.999349], [3.995756, 3.997118, 7.990761], [3.996442, 5.992303, 9.987844], [5.990941, 3.997803, 9.987844], [5.990941, 5.992303, 7.991801], [4.001106, 7.982138, 0.005775], [4.002086, 9.981034, 2.006844], [5.990941, 7.986803, 2.003306], [5.990941, 9.983637, 0.005775], [3.995756, 7.987489, 4.00039], [3.996442, 9.984572, 5.995575], [5.990941, 7.988529, 5.995575], [5.990941, 9.984572, 4.001075], [3.995756, 7.987489, 7.990761], [4.002086, 9.981034, 9.984306], [5.990941, 7.986803, 9.987844], [5.990941, 9.984572, 7.990075], [7.981745, 0.002503, 0.005775], [7.979796, 2.003572, 2.006844], [9.957538, 0.002503, 2.028978], [9.957538, 2.025706, 0.005775], [7.980776, 0.002503, 4.00574], [7.985441, 2.000034, 5.995575], [9.982276, 0.002503, 5.995575], [9.979672, 2.003572, 4.00672], [7.980776, 0.002503, 7.98541], [7.979796, 2.003572, 9.984306], [9.957538, 0.002503, 9.962172], [9.979672, 2.003572, 7.98443], [7.980776, 4.002468, 0.005775], [7.985441, 5.992303, 2.003306], [9.979672, 4.003448, 2.006844], [9.982276, 5.992303, 0.005775], [7.986127, 3.997118, 4.00039], [7.987167, 5.992303, 5.995575], [9.98321, 3.997803, 5.995575], [9.98321, 5.992303, 4.001075], [7.986127, 3.997118, 7.990761], [7.985441, 5.992303, 9.987844], [9.979672, 4.003448, 9.984306], [9.98321, 5.992303, 7.990075], [7.980776, 7.982138, 0.005775], [7.979796, 9.981034, 2.006844], [9.979672, 7.981158, 2.006844], [9.957538, 9.9589, 0.005775], [7.986127, 7.987489, 4.00039], [7.985441, 9.984572, 5.995575], [9.98321, 7.986803, 5.995575], [9.979672, 9.981034, 4.00672], [7.986127, 7.987489, 7.990761], [7.979796, 9.981034, 9.984306], [9.979672, 7.981158, 9.984306], [9.979672, 9.981034, 7.98443]]}}, {"cell": "clean Σ5(210) tilt boundary", "dft_version": "0.2.0", "k_mesh": [6, 6, 3], "energy_eV": -47550.19484533505, "stress_GPa": [[1.1474, -0.0081, -0.0305], [-0.0081, 1.0438, -0.0202], [-0.0305, -0.0202, -0.1638]], "total_site_moment_bohr_magnetons": 0.0, "start_made_by": "relaxation in the learned potential PET-OMat", "start_angstrom": {"symbols": ["Al", "Al", "Al", "Al", "Al", "Al", "Al", "Al", "Al", "Al", "Al", "Al", "Al", "Al", "Al", "Al", "Al", "Al", "Al", "Al", "Al", "Al", "Al", "Al", "Al", "Al", "Al", "Al", "Al", "Al", "Al", "Al", "Al", "Al", "Al", "Al", "Al", "Al", "Al", "Al", "Al", "Al", "Al", "Al", "Al", "Al", "Al", "Al", "Al", "Al", "Al", "Al", "Al", "Al", "Al", "Al", "Al", "Al", "Al", "Al", "Al", "Al", "Al", "Al", "Al", "Al", "Al", "Al", "Al", "Al", "Al", "Al", "Al", "Al", "Al", "Al", "Al", "Al", "Al", "Al", "Al", "Al", "Al", "Al", "Al", "Al", "Al", "Al"], "cell": [[7.9864, 0.0, 0.0], [0.0, 8.929067, 0.0], [1.963323, -0.967316, 20.647925]], "positions": [[3.969121, 7.983656, 16.327994], [3.970422, 5.319845, 17.03033], [1.972177, 7.093885, 17.963649], [1.97211, 4.444408, 18.904418], [3.968736, 6.201106, 19.753597], [9.958331, -0.945847, 20.659217], [2.005004, 1.803582, 0.916911], [4.00163, 3.560279, 1.76609], [4.001562, 0.910802, 2.706859], [2.003317, 2.684842, 3.640178], [2.004619, 0.021032, 4.342514], [1.979569, 6.159783, 15.052795], [3.98274, 8.010216, 13.777139], [1.985715, 0.882248, 13.066823], [1.986866, 7.1207, 12.142896], [3.984285, 0.014464, 11.191094], [7.97837, 6.23461, 10.335254], [1.989455, 7.990224, 9.479414], [3.986874, 0.883988, 8.527612], [3.988024, 7.122439, 7.603685], [1.990999, -0.005528, 6.893369], [3.99417, 1.844905, 5.617713], [5.965721, 3.519122, 16.327994], [5.967022, 0.855312, 17.03033], [3.968777, 2.629352, 17.963649], [3.96871, -0.020125, 18.904418], [5.965336, 1.736572, 19.753597], [3.968531, 3.518686, 20.659217], [4.001604, 6.268115, 0.916911], [5.99823, 8.024813, 1.76609], [5.998162, 5.375336, 2.706859], [3.999917, 7.149376, 3.640178], [4.001219, 4.485565, 4.342514], [3.976169, 1.695249, 15.052795], [5.97934, 3.545683, 13.777139], [3.982315, 5.346782, 13.066823], [3.983466, 2.656167, 12.142896], [5.980885, 4.478997, 11.191094], [1.98857, 1.770077, 10.335254], [3.986055, 3.52569, 9.479414], [5.983474, 5.348521, 8.527612], [5.984624, 2.657906, 7.603685], [3.987599, 4.459005, 6.893369], [5.99077, 6.309438, 5.617713], [7.962321, 7.983656, 16.327994], [7.963622, 5.319845, 17.03033], [5.965377, 7.093885, 17.963649], [5.96531, 4.444408, 18.904418], [7.961936, 6.201106, 19.753597], [5.965131, -0.945847, 20.659217], [5.998204, 1.803582, 0.916911], [7.99483, 3.560279, 1.76609], [7.994762, 0.910802, 2.706859], [5.996517, 2.684842, 3.640178], [5.997819, 0.021032, 4.342514], [5.972769, 6.159783, 15.052795], [7.97594, 8.010216, 13.777139], [5.978915, 0.882248, 13.066823], [5.980066, 7.1207, 12.142896], [7.977485, 0.014464, 11.191094], [3.98517, 6.23461, 10.335254], [5.982655, 7.990224, 9.479414], [7.980074, 0.883988, 8.527612], [7.981224, 7.122439, 7.603685], [5.984199, -0.005528, 6.893369], [7.98737, 1.844905, 5.617713], [1.972521, 3.519122, 16.327994], [1.973822, 0.855312, 17.03033], [7.961977, 2.629352, 17.963649], [7.96191, -0.020125, 18.904418], [1.972136, 1.736572, 19.753597], [7.961731, 3.518686, 20.659217], [7.994804, 6.268115, 0.916911], [2.00503, 8.024813, 1.76609], [2.004962, 5.375336, 2.706859], [7.993117, 7.149376, 3.640178], [7.994419, 4.485565, 4.342514], [7.969369, 1.695249, 15.052795], [1.98614, 3.545683, 13.777139], [7.975515, 5.346782, 13.066823], [7.976666, 2.656167, 12.142896], [1.987685, 4.478997, 11.191094], [5.98177, 1.770077, 10.335254], [7.979255, 3.52569, 9.479414], [1.990274, 5.348521, 8.527612], [1.991424, 2.657906, 7.603685], [7.980799, 4.459005, 6.893369], [1.99757, 6.309438, 5.617713]]}, "relaxed_by_dft_angstrom": {"symbols": ["Al", "Al", "Al", "Al", "Al", "Al", "Al", "Al", "Al", "Al", "Al", "Al", "Al", "Al", "Al", "Al", "Al", "Al", "Al", "Al", "Al", "Al", "Al", "Al", "Al", "Al", "Al", "Al", "Al", "Al", "Al", "Al", "Al", "Al", "Al", "Al", "Al", "Al", "Al", "Al", "Al", "Al", "Al", "Al", "Al", "Al", "Al", "Al", "Al", "Al", "Al", "Al", "Al", "Al", "Al", "Al", "Al", "Al", "Al", "Al", "Al", "Al", "Al", "Al", "Al", "Al", "Al", "Al", "Al", "Al", "Al", "Al", "Al", "Al", "Al", "Al", "Al", "Al", "Al", "Al", "Al", "Al", "Al", "Al", "Al", "Al", "Al", "Al"], "cell": [[7.9864, 0.0, 0.0], [0.0, 8.929067, 0.0], [1.963323, -0.967316, 20.647925]], "positions": [[3.97259, 7.97898, 16.325213], [3.972203, 5.308927, 17.015453], [1.974022, 7.07277, 17.953382], [1.972997, 4.421212, 18.898987], [3.969067, 6.188509, 19.753048], [9.958331, -0.945848, 20.659217], [2.004673, 1.816178, 0.91746], [4.000743, 3.583476, 1.771521], [3.999718, 0.931918, 2.717126], [2.001537, 2.695761, 3.655055], [2.00115, 0.025707, 4.345295], [1.978063, 6.17674, 15.056726], [3.980667, 8.007582, 13.782592], [1.9841, 0.87279, 13.089037], [1.985766, 7.104908, 12.143829], [3.983712, 0.001213, 11.19996], [7.97837, 6.234611, 10.335254], [1.990027, 8.003474, 9.470548], [3.987973, 0.89978, 8.526679], [3.98964, 7.131898, 7.581471], [1.993072, -0.002894, 6.887916], [3.995676, 1.827947, 5.613782], [5.96919, 3.514447, 16.325213], [5.968803, 0.844393, 17.015453], [3.970622, 2.608236, 17.953382], [3.969597, -0.043322, 18.898987], [5.965667, 1.723976, 19.753048], [3.968531, 3.518686, 20.659217], [4.001273, 6.280712, 0.91746], [5.997343, 8.04801, 1.771521], [5.996318, 5.396451, 2.717126], [3.998137, 7.160294, 3.655055], [3.99775, 4.490241, 4.345295], [3.974663, 1.712207, 15.056726], [5.977267, 3.543048, 13.782592], [3.9807, 5.337323, 13.089037], [3.982366, 2.640374, 12.143829], [5.980312, 4.465747, 11.19996], [1.98857, 1.770077, 10.335254], [3.986627, 3.538941, 9.470548], [5.984573, 5.364313, 8.526679], [5.98624, 2.667364, 7.581471], [3.989672, 4.461639, 6.887916], [5.992276, 6.292481, 5.613782], [7.96579, 7.97898, 16.325213], [7.965403, 5.308927, 17.015453], [5.967222, 7.07277, 17.953382], [5.966197, 4.421212, 18.898987], [7.962267, 6.188509, 19.753048], [5.965131, -0.945848, 20.659217], [5.997873, 1.816178, 0.91746], [7.993943, 3.583476, 1.771521], [7.992918, 0.931918, 2.717126], [5.994737, 2.695761, 3.655055], [5.99435, 0.025707, 4.345295], [5.971263, 6.17674, 15.056726], [7.973867, 8.007582, 13.782592], [5.9773, 0.87279, 13.089037], [5.978966, 7.104908, 12.143829], [7.976912, 0.001213, 11.19996], [3.98517, 6.234611, 10.335254], [5.983227, 8.003474, 9.470548], [7.981173, 0.89978, 8.526679], [7.98284, 7.131898, 7.581471], [5.986272, -0.002894, 6.887916], [7.988876, 1.827947, 5.613782], [1.97599, 3.514447, 16.325213], [1.975603, 0.844393, 17.015453], [7.963822, 2.608236, 17.953382], [7.962797, -0.043322, 18.898987], [1.972467, 1.723976, 19.753048], [7.961731, 3.518686, 20.659217], [7.994473, 6.280712, 0.91746], [2.004143, 8.04801, 1.771521], [2.003118, 5.396451, 2.717126], [7.991337, 7.160294, 3.655055], [7.99095, 4.490241, 4.345295], [7.967863, 1.712207, 15.056726], [1.984067, 3.543048, 13.782592], [7.9739, 5.337323, 13.089037], [7.975566, 2.640374, 12.143829], [1.987112, 4.465747, 11.19996], [5.98177, 1.770077, 10.335254], [7.979827, 3.538941, 9.470548], [1.991373, 5.364313, 8.526679], [1.99304, 2.667364, 7.581471], [7.982872, 4.461639, 6.887916], [1.999076, 6.292481, 5.613782]]}}, {"cell": "Σ5(210) tilt boundary with one Mg", "site": "in place of one Al, 0.0 Å from site 2, 12 neighbours at 2.98–3.05 Å and the next at 3.99", "energy_from_the_grain_eV": -0.421, "k_mesh": [6, 6, 3], "energy_eV": -48936.450763508845, "stress_GPa": [[0.8554, -0.0065, -0.0302], [-0.0065, 0.6882, -0.0132], [-0.0302, -0.0132, -0.5397]], "total_site_moment_bohr_magnetons": 0.0, "start_made_by": "relaxation in the learned potential PET-OMat", "start_angstrom": {"symbols": ["Al", "Al", "Al", "Al", "Al", "Al", "Al", "Al", "Al", "Al", "Al", "Al", "Al", "Al", "Al", "Al", "Al", "Al", "Al", "Al", "Al", "Al", "Al", "Al", "Al", "Al", "Al", "Al", "Al", "Al", "Al", "Al", "Al", "Al", "Al", "Al", "Al", "Al", "Al", "Al", "Al", "Al", "Al", "Mg", "Al", "Al", "Al", "Al", "Al", "Al", "Al", "Al", "Al", "Al", "Al", "Al", "Al", "Al", "Al", "Al", "Al", "Al", "Al", "Al", "Al", "Al", "Al", "Al", "Al", "Al", "Al", "Al", "Al", "Al", "Al", "Al", "Al", "Al", "Al", "Al", "Al", "Al", "Al", "Al", "Al", "Al", "Al", "Al"], "cell": [[7.9864, 0.0, 0.0], [0.0, 8.929067, 0.0], [1.963323, -0.967316, 20.647925]], "positions": [[3.96847, 7.979312, 16.33208], [3.969306, 5.307602, 17.015389], [1.971078, 7.071694, 17.952662], [1.972076, 4.421391, 18.897116], [3.967327, 6.189808, 19.749639], [9.956121, -0.942101, 20.649498], [2.002778, 1.818063, 0.908237], [4.007462, 3.579454, 1.767423], [4.000103, 0.934943, 2.710688], [1.998644, 2.679948, 3.639435], [1.998638, 0.029001, 4.347165], [1.977251, 6.181114, 15.066019], [3.983837, 8.013328, 13.793803], [1.986988, 0.878059, 13.106806], [1.989028, 7.111374, 12.158942], [3.98858, 0.00999, 11.219735], [7.977583, 6.238905, 10.358799], [1.993717, 8.019621, 9.496567], [3.991652, 0.909971, 8.545435], [3.967983, 7.143561, 7.640708], [1.993819, 0.006152, 6.897742], [3.978734, 1.823963, 5.620537], [5.966643, 3.516129, 16.330041], [5.966977, 0.844633, 17.013631], [3.968277, 2.606787, 17.949846], [3.968215, -0.041306, 18.89478], [5.964059, 1.725014, 19.747808], [3.966906, 3.516862, 20.651163], [4.005382, 6.279386, 0.90508], [5.995535, 8.053684, 1.761907], [5.99328, 5.394523, 2.730571], [3.970894, 7.164203, 3.603344], [3.944505, 4.475154, 4.34077], [3.972581, 1.718204, 15.066488], [5.979999, 3.550184, 13.791515], [3.983552, 5.342831, 13.102809], [3.985929, 2.64596, 12.160573], [5.983995, 4.470251, 11.21274], [1.992505, 1.777087, 10.357575], [3.997597, 3.540682, 9.485861], [5.986963, 5.368648, 8.526765], [5.988728, 2.683867, 7.563509], [3.944646, 4.453612, 6.906058], [5.991054, 6.24108, 5.622635], [7.961373, 7.980067, 16.331995], [7.962378, 5.309209, 17.015969], [5.964319, 7.07196, 17.953041], [5.964143, 4.421273, 18.896628], [7.960732, 6.188979, 19.748919], [5.964131, -0.942136, 20.649335], [5.996102, 1.818693, 0.916675], [7.983981, 3.579972, 1.767719], [7.987284, 0.935251, 2.711131], [5.992075, 2.70483, 3.683469], [5.990438, 0.040758, 4.344506], [5.96959, 6.1821, 15.066215], [7.976458, 8.01306, 13.793971], [5.97994, 0.878795, 13.104354], [5.982219, 7.110141, 12.158596], [7.979458, 0.009702, 11.219266], [3.992672, 6.239841, 10.35788], [5.986591, 8.012918, 9.491341], [7.98335, 0.911385, 8.546264], [8.008888, 7.142244, 7.644255], [5.989618, 0.022677, 6.90796], [8.00505, 1.825338, 5.619788], [1.970018, 3.514986, 16.333034], [1.971464, 0.843916, 17.015158], [7.960438, 2.60832, 17.956201], [7.961614, -0.040915, 18.897949], [1.971209, 1.72505, 19.748255], [7.96018, 3.518424, 20.656008], [7.986911, 6.279666, 0.905628], [2.002549, 8.058906, 1.755697], [2.000449, 5.392174, 2.68117], [8.013842, 7.16534, 3.604051], [8.035669, 4.477198, 4.340796], [7.967005, 1.717135, 15.065692], [1.987114, 3.549078, 13.79519], [7.976763, 5.342513, 13.104139], [7.978984, 2.645641, 12.160553], [1.991085, 4.468532, 11.218913], [5.985232, 1.777982, 10.347194], [7.976342, 3.540924, 9.486531], [1.995214, 5.367389, 8.572323], [1.99624, 2.658905, 7.606588], [8.033197, 4.452766, 6.906499], [1.998786, 6.321677, 5.620708]]}, "relaxed_by_dft_angstrom": {"symbols": ["Al", "Al", "Al", "Al", "Al", "Al", "Al", "Al", "Al", "Al", "Al", "Al", "Al", "Al", "Al", "Al", "Al", "Al", "Al", "Al", "Al", "Al", "Al", "Al", "Al", "Al", "Al", "Al", "Al", "Al", "Al", "Al", "Al", "Al", "Al", "Al", "Al", "Al", "Al", "Al", "Al", "Al", "Al", "Mg", "Al", "Al", "Al", "Al", "Al", "Al", "Al", "Al", "Al", "Al", "Al", "Al", "Al", "Al", "Al", "Al", "Al", "Al", "Al", "Al", "Al", "Al", "Al", "Al", "Al", "Al", "Al", "Al", "Al", "Al", "Al", "Al", "Al", "Al", "Al", "Al", "Al", "Al", "Al", "Al", "Al", "Al", "Al", "Al"], "cell": [[7.9864, 0.0, 0.0], [0.0, 8.929067, 0.0], [1.963323, -0.967316, 20.647925]], "positions": [[3.96956, 7.973774, 16.333199], [3.969902, 5.30498, 17.013985], [1.971427, 7.072144, 17.953079], [1.972304, 4.424562, 18.893469], [3.966618, 6.192134, 19.748562], [9.953137, -0.942947, 20.650766], [2.001945, 1.8167, 0.908402], [4.00065, 3.578964, 1.762764], [4.000747, 0.936135, 2.704815], [2.000764, 2.68588, 3.632586], [2.001903, 0.035604, 4.345323], [1.981099, 6.170379, 15.064668], [3.98444, 8.015387, 13.794742], [1.988671, 0.880959, 13.09925], [1.989816, 7.114846, 12.160863], [3.989834, 0.014202, 11.218766], [7.975985, 6.242065, 10.367637], [1.991437, 8.016082, 9.502651], [3.990023, 0.904338, 8.54811], [3.968677, 7.138035, 7.658069], [1.9933, 0.003868, 6.898607], [3.983649, 1.844943, 5.62116], [5.965821, 3.505197, 16.331527], [5.966683, 0.840179, 17.019961], [3.967427, 2.60738, 17.953202], [3.967124, -0.039172, 18.898752], [5.963335, 1.728477, 19.747964], [3.966133, 3.518732, 20.650827], [4.00251, 6.28015, 0.898944], [5.995357, 8.045127, 1.760844], [5.995238, 5.387184, 2.708912], [3.975822, 7.167257, 3.594882], [3.953863, 4.484169, 4.336677], [3.976688, 1.707104, 15.066694], [5.981778, 3.54934, 13.793403], [3.983017, 5.344676, 13.103394], [3.98682, 2.651582, 12.160384], [5.983465, 4.472505, 11.215119], [1.990588, 1.778756, 10.358359], [3.990554, 3.538488, 9.491904], [5.985539, 5.356873, 8.544606], [5.986666, 2.678958, 7.587912], [3.94693, 4.454043, 6.904749], [5.990898, 6.253189, 5.624212], [7.962126, 7.971924, 16.333021], [7.962714, 5.303257, 17.014995], [5.964269, 7.07184, 17.952717], [5.962093, 4.424742, 18.893832], [7.959762, 6.193486, 19.742715], [5.964783, -0.942848, 20.650893], [5.995011, 1.813163, 0.913672], [7.988633, 3.578581, 1.762125], [7.990206, 0.935574, 2.704361], [5.994282, 2.710434, 3.662339], [5.995511, 0.045625, 4.339406], [5.972601, 6.170793, 15.065313], [7.979919, 8.015968, 13.794655], [5.980778, 0.88315, 13.101613], [5.98347, 7.114911, 12.167545], [7.976595, 0.014641, 11.218644], [3.991854, 6.241271, 10.367131], [5.98415, 8.006904, 9.495335], [7.980064, 0.904497, 8.54742], [8.003833, 7.137903, 7.659283], [5.985491, 0.016758, 6.904941], [7.998686, 1.843032, 5.619787], [1.972849, 3.505348, 16.330843], [1.972894, 0.839942, 17.019374], [7.961395, 2.607199, 17.952765], [7.960027, -0.036663, 18.896302], [1.969405, 1.728353, 19.748105], [7.958827, 3.51739, 20.650378], [7.98791, 6.279898, 0.898629], [2.001804, 8.055427, 1.755143], [2.001664, 5.392727, 2.683876], [8.013457, 7.167291, 3.595393], [8.034826, 4.483114, 4.337617], [7.971047, 1.706852, 15.065484], [1.988391, 3.546556, 13.793532], [7.978962, 5.345614, 13.103941], [7.978775, 2.651699, 12.160543], [1.989692, 4.475095, 11.217338], [5.984079, 1.774479, 10.35224], [7.978249, 3.538905, 9.491287], [1.992584, 5.362505, 8.565569], [1.99334, 2.654278, 7.615767], [8.027186, 4.454282, 6.905466], [1.998152, 6.336164, 5.621411]]}}, {"cell": "Σ5(210) tilt boundary with one Mg", "site": "in place of one Al, 0.3 Å from site 3, 11 neighbours at 2.82–3.11 Å and the next at 3.66", "energy_from_the_grain_eV": -0.155, "k_mesh": [6, 6, 3], "energy_eV": -48936.19034206021, "stress_GPa": [[0.7891, -0.0059, -0.0245], [-0.0059, 0.6091, 0.2157], [-0.0245, 0.2157, -0.2721]], "total_site_moment_bohr_magnetons": 0.0, "start_made_by": "relaxation in the learned potential PET-OMat", "start_angstrom": {"symbols": ["Al", "Al", "Al", "Al", "Al", "Al", "Al", "Al", "Al", "Al", "Al", "Al", "Al", "Al", "Al", "Al", "Al", "Al", "Al", "Al", "Al", "Al", "Al", "Mg", "Al", "Al", "Al", "Al", "Al", "Al", "Al", "Al", "Al", "Al", "Al", "Al", "Al", "Al", "Al", "Al", "Al", "Al", "Al", "Al", "Al", "Al", "Al", "Al", "Al", "Al", "Al", "Al", "Al", "Al", "Al", "Al", "Al", "Al", "Al", "Al", "Al", "Al", "Al", "Al", "Al", "Al", "Al", "Al", "Al", "Al", "Al", "Al", "Al", "Al", "Al", "Al", "Al", "Al", "Al", "Al", "Al", "Al", "Al", "Al", "Al", "Al", "Al", "Al"], "cell": [[7.9864, 0.0, 0.0], [0.0, 8.929067, 0.0], [1.963323, -0.967316, 20.647925]], "positions": [[3.821742, 7.828017, 16.348751], [3.957866, 5.241915, 17.065248], [1.97664, 6.992882, 18.091143], [1.976277, 4.345828, 18.933037], [3.992173, 6.14109, 19.788926], [9.961052, -0.971661, 20.694794], [2.00685, 1.780014, 0.922083], [4.002778, 3.547135, 1.773972], [4.001403, 0.901014, 2.721437], [2.004705, 2.669904, 3.660754], [2.00559, 0.004777, 4.360659], [1.976233, 6.149902, 15.029454], [3.98794, 8.08517, 13.822372], [1.980819, 0.908052, 13.058509], [1.983389, 7.158909, 12.158026], [3.993558, 0.05394, 11.212827], [7.977373, 6.289849, 10.341162], [1.988414, 8.051773, 9.483021], [3.985409, 0.942773, 8.536884], [3.987543, 7.171216, 7.589047], [1.990404, 0.033649, 6.901607], [3.993506, 1.834158, 5.627111], [5.972006, 3.534895, 16.321016], [5.969608, 0.712743, 16.657112], [3.989683, 2.553465, 17.936371], [3.990757, -0.08681, 18.880351], [5.968519, 1.680561, 19.733049], [3.972472, 3.474601, 20.674413], [4.003663, 6.243832, 0.939363], [5.999267, 8.018673, 1.790031], [5.997601, 5.366446, 2.732541], [3.99867, 7.133802, 3.670046], [3.997499, 4.463702, 4.355789], [3.849247, 1.82013, 14.978646], [5.974222, 3.626896, 13.777638], [3.984479, 5.408107, 13.081745], [3.985917, 2.700309, 12.140703], [5.978418, 4.527978, 11.19763], [1.98673, 1.819555, 10.338814], [3.985757, 3.585393, 9.471094], [5.982396, 5.410885, 8.53295], [5.984255, 2.703543, 7.589214], [3.98827, 4.49886, 6.897473], [5.989707, 6.298635, 5.630377], [8.120402, 7.827846, 16.348945], [7.983542, 5.241522, 17.065326], [5.969182, 7.021907, 17.927021], [5.970036, 4.376716, 18.916822], [7.945383, 6.141583, 19.789252], [5.968249, -0.980643, 20.664612], [6.00019, 1.78064, 0.921908], [7.995817, 3.550094, 1.788259], [7.994002, 0.905697, 2.739846], [5.993487, 2.670258, 3.661764], [5.989313, 0.00531, 4.361544], [5.968604, 6.224595, 15.086993], [7.961637, 8.084348, 13.821863], [5.974221, 0.947228, 13.159418], [5.976753, 7.179575, 12.164501], [7.963575, 0.053927, 11.212528], [3.982457, 6.289918, 10.341898], [5.982058, 8.049515, 9.479963], [7.979675, 0.942532, 8.536821], [7.982014, 7.170993, 7.587557], [5.984085, 0.033494, 6.902488], [7.986575, 1.834442, 5.628521], [1.979213, 3.503858, 16.329982], [1.978422, 0.830636, 17.041395], [7.950005, 2.552561, 17.934976], [7.947885, -0.086125, 18.880427], [1.976071, 1.677014, 19.766603], [7.963576, 3.47435, 20.674016], [7.996832, 6.245301, 0.937456], [2.006576, 8.017801, 1.789936], [2.00391, 5.366485, 2.732586], [7.991715, 7.137996, 3.673138], [7.990987, 4.467771, 4.35903], [8.090113, 1.821028, 14.978923], [1.980486, 3.614694, 13.769838], [7.96377, 5.407959, 13.080514], [7.966707, 2.700777, 12.140714], [1.985806, 4.514275, 11.196508], [5.98019, 1.821983, 10.347156], [7.978088, 3.585186, 9.471825], [1.989451, 5.410082, 8.532579], [1.991504, 2.705937, 7.583971], [7.979167, 4.497568, 6.899603], [1.997962, 6.300147, 5.631222]]}, "relaxed_by_dft_angstrom": {"symbols": ["Al", "Al", "Al", "Al", "Al", "Al", "Al", "Al", "Al", "Al", "Al", "Al", "Al", "Al", "Al", "Al", "Al", "Al", "Al", "Al", "Al", "Al", "Al", "Mg", "Al", "Al", "Al", "Al", "Al", "Al", "Al", "Al", "Al", "Al", "Al", "Al", "Al", "Al", "Al", "Al", "Al", "Al", "Al", "Al", "Al", "Al", "Al", "Al", "Al", "Al", "Al", "Al", "Al", "Al", "Al", "Al", "Al", "Al", "Al", "Al", "Al", "Al", "Al", "Al", "Al", "Al", "Al", "Al", "Al", "Al", "Al", "Al", "Al", "Al", "Al", "Al", "Al", "Al", "Al", "Al", "Al", "Al", "Al", "Al", "Al", "Al", "Al", "Al"], "cell": [[7.9864, 0.0, 0.0], [0.0, 8.929067, 0.0], [1.963323, -0.967316, 20.647925]], "positions": [[3.866104, 7.814815, 16.348967], [3.95968, 5.233302, 17.067839], [1.975547, 7.001011, 18.049443], [1.97454, 4.365471, 18.931718], [3.979526, 6.140879, 19.787734], [9.959493, -0.980001, 20.679263], [2.008607, 1.772838, 0.920216], [4.002549, 3.53902, 1.772429], [4.001783, 0.900015, 2.726022], [2.004233, 2.67267, 3.656828], [2.003989, 0.011501, 4.360321], [1.979851, 6.150589, 15.037597], [3.99615, 8.09612, 13.823007], [1.985534, 0.924886, 13.066205], [1.986105, 7.173283, 12.16465], [3.988855, 0.060622, 11.210845], [7.975648, 6.292623, 10.341291], [1.98691, 8.047808, 9.486214], [3.985034, 0.938594, 8.535104], [3.985235, 7.16848, 7.593255], [1.988994, 0.034438, 6.903312], [3.995354, 1.845039, 5.625159], [5.968614, 3.515586, 16.321407], [5.971214, 0.732425, 16.77329], [3.975682, 2.558227, 17.948643], [3.974649, -0.090705, 18.888292], [5.967321, 1.6723, 19.733454], [3.972961, 3.470354, 20.669753], [4.002607, 6.236253, 0.939617], [5.996922, 8.012119, 1.789353], [5.998667, 5.364107, 2.728193], [3.999782, 7.140206, 3.672619], [4.001585, 4.471759, 4.351618], [3.887011, 1.820709, 14.989268], [5.977888, 3.633849, 13.774729], [3.984667, 5.415992, 13.074423], [3.984019, 2.710303, 12.140458], [5.978563, 4.534932, 11.195825], [1.986068, 1.820395, 10.338492], [3.984302, 3.585252, 9.473834], [5.980302, 5.407811, 8.526108], [5.982117, 2.702296, 7.591167], [3.984884, 4.499604, 6.894569], [5.990885, 6.310139, 5.629343], [8.072287, 7.811804, 16.34912], [7.978314, 5.232554, 17.067658], [5.967689, 7.008019, 17.960204], [5.96663, 4.375358, 18.918064], [7.954822, 6.140863, 19.786556], [5.96651, -0.986712, 20.664842], [5.996554, 1.77288, 0.920026], [7.994972, 3.541956, 1.776152], [7.995714, 0.903152, 2.726659], [5.996594, 2.672472, 3.655328], [5.998497, 0.011873, 4.359564], [5.972633, 6.189036, 15.082574], [7.960708, 8.095847, 13.822114], [5.978007, 0.958467, 13.121525], [5.978571, 7.182062, 12.164563], [7.969283, 0.060872, 11.21207], [3.983561, 6.292718, 10.339287], [5.980371, 8.049506, 9.485775], [7.976253, 0.939444, 8.535033], [7.979324, 7.168904, 7.595477], [5.981738, 0.032224, 6.902339], [7.985944, 1.844435, 5.62722], [1.975608, 3.493543, 16.333808], [1.974569, 0.804945, 17.011748], [7.960255, 2.559059, 17.949738], [7.960533, -0.091325, 18.88794], [1.973533, 1.672432, 19.749181], [7.95945, 3.470618, 20.669811], [7.995783, 6.239038, 0.934446], [2.006942, 8.012009, 1.789323], [2.005353, 5.363363, 2.72816], [7.993742, 7.139201, 3.667345], [7.993742, 4.468428, 4.353789], [8.061069, 1.816617, 14.985704], [1.984564, 3.619572, 13.774991], [7.970887, 5.416231, 13.073861], [7.973527, 2.710156, 12.140109], [1.985809, 4.525841, 11.194235], [5.979324, 1.824015, 10.341438], [7.975545, 3.585669, 9.473946], [1.988121, 5.407116, 8.529831], [1.989833, 2.702642, 7.589234], [7.979718, 4.500545, 6.896581], [1.997184, 6.309924, 5.628196]]}}, {"cell": "Σ5(210) tilt boundary with one Mg", "site": "in place of one Al, 0.0 Å from site 4, 12 neighbours at 2.78–3.03 Å and the next at 3.88", "energy_from_the_grain_eV": -0.048, "k_mesh": [6, 6, 3], "energy_eV": -48936.079934350106, "stress_GPa": [[0.7513, -0.0068, -0.0246], [-0.0068, 0.7249, 0.0255], [-0.0246, 0.0255, -0.4553]], "total_site_moment_bohr_magnetons": 0.0, "start_made_by": "relaxation in the learned potential PET-OMat", "start_angstrom": {"symbols": ["Al", "Al", "Al", "Al", "Al", "Al", "Al", "Al", "Al", "Al", "Al", "Al", "Al", "Al", "Al", "Al", "Al", "Al", "Al", "Al", "Al", "Al", "Al", "Al", "Al", "Al", "Al", "Al", "Al", "Al", "Al", "Al", "Al", "Al", "Al", "Al", "Al", "Al", "Al", "Al", "Al", "Al", "Al", "Al", "Al", "Al", "Mg", "Al", "Al", "Al", "Al", "Al", "Al", "Al", "Al", "Al", "Al", "Al", "Al", "Al", "Al", "Al", "Al", "Al", "Al", "Al", "Al", "Al", "Al", "Al", "Al", "Al", "Al", "Al", "Al", "Al", "Al", "Al", "Al", "Al", "Al", "Al", "Al", "Al", "Al", "Al", "Al", "Al"], "cell": [[7.9864, 0.0, 0.0], [0.0, 8.929067, 0.0], [1.963323, -0.967316, 20.647925]], "positions": [[3.906557, 8.008401, 16.299654], [3.915649, 5.294391, 16.997645], [1.971408, 7.073353, 17.983364], [1.971451, 4.406123, 18.907946], [3.955084, 6.166198, 19.784733], [9.957286, -0.950889, 20.680214], [2.000693, 1.810685, 0.934377], [3.999447, 3.572285, 1.785007], [3.997688, 0.925075, 2.737817], [1.998611, 2.686238, 3.670055], [1.997703, 0.017833, 4.358336], [1.977504, 6.177748, 15.035487], [3.976689, 8.024858, 13.763306], [1.986229, 0.88788, 13.068324], [1.988645, 7.112554, 12.132691], [3.989671, 0.015624, 11.193246], [7.980089, 6.246166, 10.334793], [1.993321, 8.014136, 9.470479], [3.990251, 0.911796, 8.528459], [3.992152, 7.141794, 7.581227], [1.994435, 0.005513, 6.896767], [3.994849, 1.826263, 5.626875], [5.964125, 3.548042, 16.344093], [5.966408, 0.858203, 16.969059], [3.97067, 2.607031, 17.959339], [3.955781, -0.034786, 18.906208], [5.964407, 1.703415, 19.757189], [3.964751, 3.504397, 20.682842], [4.000122, 6.269624, 0.948126], [6.000352, 8.037538, 1.793313], [5.994989, 5.387212, 2.737521], [3.99636, 7.151304, 3.677617], [3.994694, 4.47878, 4.358666], [3.962516, 1.732069, 15.045313], [5.979322, 3.56437, 13.797635], [3.984093, 5.350696, 13.087913], [3.991476, 2.655459, 12.146006], [5.983407, 4.478942, 11.204063], [1.991978, 1.783896, 10.333223], [3.990567, 3.54973, 9.473236], [5.986549, 5.375025, 8.531902], [5.988657, 2.676266, 7.585828], [3.99271, 4.469028, 6.897614], [5.991704, 6.290356, 5.627491], [8.025592, 8.009538, 16.299225], [8.01572, 5.29457, 16.994047], [5.964819, 7.045548, 17.917365], [5.964483, 4.377774, 18.937619], [7.973494, 6.166085, 19.785038], [5.963265, -0.949991, 20.702044], [5.999009, 1.810324, 0.934672], [7.992681, 3.574616, 1.790842], [7.99061, 0.922898, 2.732447], [5.993497, 2.686627, 3.670187], [5.991612, 0.018159, 4.359057], [5.969464, 6.202534, 15.03565], [7.982633, 8.024723, 13.763118], [5.979421, 0.889559, 13.099305], [5.981748, 7.121523, 12.140046], [7.977399, 0.015809, 11.193133], [3.98939, 6.246522, 10.33372], [5.986374, 8.013953, 9.47055], [7.984125, 0.912604, 8.529433], [7.984781, 7.141473, 7.583316], [5.988819, 0.005333, 6.897897], [7.987818, 1.826195, 5.626702], [1.972709, 3.50053, 16.314783], [1.972979, 0.868282, 17.036054], [7.958341, 2.607766, 17.958299], [7.974042, -0.034181, 18.906727], [1.9713, 1.725108, 19.772743], [7.962918, 3.504172, 20.682425], [7.993213, 6.266218, 0.938901], [1.998756, 8.037047, 1.793065], [2.000568, 5.387179, 2.737893], [7.98916, 7.150876, 3.673405], [7.987916, 4.480397, 4.361223], [7.97758, 1.732141, 15.045436], [1.986913, 3.553385, 13.773551], [7.97513, 5.350484, 13.08964], [7.972501, 2.65586, 12.146475], [1.990767, 4.476316, 11.195645], [5.984761, 1.783378, 10.338628], [7.982383, 3.550092, 9.474759], [1.994382, 5.376249, 8.528109], [1.99515, 2.677516, 7.582573], [7.983674, 4.46932, 6.899566], [1.997559, 6.290157, 5.627122]]}, "relaxed_by_dft_angstrom": {"symbols": ["Al", "Al", "Al", "Al", "Al", "Al", "Al", "Al", "Al", "Al", "Al", "Al", "Al", "Al", "Al", "Al", "Al", "Al", "Al", "Al", "Al", "Al", "Al", "Al", "Al", "Al", "Al", "Al", "Al", "Al", "Al", "Al", "Al", "Al", "Al", "Al", "Al", "Al", "Al", "Al", "Al", "Al", "Al", "Al", "Al", "Al", "Mg", "Al", "Al", "Al", "Al", "Al", "Al", "Al", "Al", "Al", "Al", "Al", "Al", "Al", "Al", "Al", "Al", "Al", "Al", "Al", "Al", "Al", "Al", "Al", "Al", "Al", "Al", "Al", "Al", "Al", "Al", "Al", "Al", "Al", "Al", "Al", "Al", "Al", "Al", "Al", "Al", "Al"], "cell": [[7.9864, 0.0, 0.0], [0.0, 8.929067, 0.0], [1.963323, -0.967316, 20.647925]], "positions": [[3.906712, 8.001947, 16.305242], [3.931582, 5.292119, 16.999677], [1.971404, 7.071226, 17.979631], [1.971411, 4.414944, 18.913238], [3.957022, 6.171858, 19.779183], [9.955907, -0.95556, 20.679207], [2.001944, 1.804928, 0.932157], [3.998825, 3.567133, 1.78435], [3.999084, 0.920154, 2.731109], [2.000888, 2.689133, 3.667348], [2.002149, 0.024642, 4.35875], [1.979221, 6.172294, 15.036624], [3.983652, 8.023864, 13.768091], [1.987883, 0.890739, 13.071209], [1.989803, 7.118475, 12.138653], [3.987134, 0.018087, 11.195284], [7.979823, 6.246622, 10.33504], [1.99105, 8.01233, 9.476353], [3.988098, 0.909815, 8.528993], [3.990495, 7.140136, 7.589652], [1.992592, 0.007674, 6.898717], [3.994751, 1.837597, 5.628052], [5.965926, 3.519353, 16.335951], [5.967101, 0.851191, 17.001619], [3.968508, 2.612959, 17.965254], [3.949411, -0.0334, 18.9122], [5.963338, 1.708782, 19.755701], [3.96638, 3.503615, 20.677029], [3.998785, 6.265981, 0.936445], [5.997126, 8.030629, 1.792573], [5.994701, 5.385118, 2.73398], [3.997692, 7.153827, 3.67093], [3.998327, 4.484969, 4.357584], [3.974155, 1.72185, 15.047916], [5.981362, 3.560185, 13.787484], [3.982166, 5.352151, 13.078108], [3.987496, 2.657021, 12.146403], [5.982642, 4.481315, 11.199855], [1.990439, 1.782456, 10.334137], [3.988336, 3.54715, 9.477595], [5.984737, 5.372939, 8.530169], [5.986581, 2.676572, 7.592425], [3.990184, 4.470683, 6.897848], [5.99119, 6.302843, 5.627931], [8.024847, 8.001935, 16.304883], [8.001441, 5.292051, 17.000245], [5.965133, 7.058861, 17.924873], [5.963407, 4.393166, 18.921383], [7.970093, 6.171901, 19.778613], [5.962825, -0.951189, 20.689308], [5.995813, 1.804856, 0.931618], [7.99168, 3.567377, 1.786393], [7.992153, 0.921682, 2.732747], [5.99481, 2.68883, 3.667324], [5.995049, 0.023585, 4.358044], [5.974424, 6.178028, 15.027615], [7.980051, 8.023733, 13.767351], [5.98112, 0.891792, 13.08033], [5.982521, 7.12173, 12.141102], [7.978609, 0.018744, 11.195339], [3.987628, 6.246003, 10.333567], [5.983926, 8.011913, 9.474576], [7.981329, 0.909931, 8.528522], [7.98195, 7.14071, 7.592369], [5.985964, 0.009361, 6.897867], [7.987686, 1.841368, 5.627583], [1.972879, 3.503945, 16.322359], [1.973051, 0.868214, 17.04222], [7.960964, 2.612985, 17.965217], [7.979018, -0.033327, 18.911431], [1.970479, 1.726969, 19.771458], [7.959109, 3.503719, 20.67653], [7.99212, 6.264364, 0.937703], [2.000028, 8.031081, 1.793173], [2.003471, 5.385046, 2.733191], [7.991388, 7.154516, 3.671666], [7.991891, 4.486982, 4.358441], [7.972763, 1.722203, 15.046676], [1.988069, 3.550732, 13.778639], [7.979395, 5.351741, 13.077804], [7.977665, 2.656689, 12.14656], [1.990013, 4.479257, 11.195784], [5.983503, 1.783497, 10.336469], [7.9799, 3.547735, 9.478031], [1.991861, 5.371914, 8.528867], [1.992332, 2.676351, 7.590814], [7.981729, 4.47276, 6.899409], [1.9984, 6.303198, 5.627646]]}}, {"cell": "clean Σ9(221) tilt boundary", "dft_version": "0.2.0", "k_mesh": [6, 6, 2], "energy_eV": -51873.95274300951, "stress_GPa": [[0.6653, -0.0, -0.0], [-0.0, 0.4298, -0.0756], [-0.0, -0.0756, -0.1205]], "total_site_moment_bohr_magnetons": 0.0, "start_made_by": "relaxation in the learned potential PET-OMat", "start_angstrom": {"symbols": ["Al", "Al", "Al", "Al", "Al", "Al", "Al", "Al", "Al", "Al", "Al", "Al", "Al", "Al", "Al", "Al", "Al", "Al", "Al", "Al", "Al", "Al", "Al", "Al", "Al", "Al", "Al", "Al", "Al", "Al", "Al", "Al", "Al", "Al", "Al", "Al", "Al", "Al", "Al", "Al", "Al", "Al", "Al", "Al", "Al", "Al", "Al", "Al", "Al", "Al", "Al", "Al", "Al", "Al", "Al", "Al", "Al", "Al", "Al", "Al", "Al", "Al", "Al", "Al", "Al", "Al", "Al", "Al", "Al", "Al", "Al", "Al", "Al", "Al", "Al", "Al", "Al", "Al", "Al", "Al", "Al", "Al", "Al", "Al", "Al", "Al", "Al", "Al", "Al", "Al", "Al", "Al", "Al", "Al", "Al", "Al"], "cell": [[8.470856, 0.0, 0.0], [0.0, 8.470856, 0.0], [-0.0, -1.976533, 22.169873]], "positions": [[0.696981, 6.234235, 17.330133], [2.10879, 0.186205, 16.924385], [0.696981, 1.96728, 18.621892], [2.10879, 4.391044, 18.980704], [0.696981, -1.683618, 19.920353], [2.10879, 0.587889, 20.543976], [0.696981, 2.988031, 21.191383], [2.10879, 5.304702, 21.759375], [0.696981, 1.185464, 0.437215], [2.10879, 3.502134, 1.005208], [0.696981, 5.902277, 1.652615], [2.10879, 8.173784, 2.276238], [0.696981, 2.099122, 3.215887], [2.10879, 4.522885, 3.574698], [0.696981, 6.30396, 5.272205], [2.10879, 0.255931, 4.866457], [0.696981, 2.575184, 16.034259], [2.10879, 4.859469, 15.412936], [0.696981, -1.197228, 14.764753], [2.10879, 1.113983, 14.130154], [0.696981, 3.473735, 13.374828], [2.10879, 5.840253, 12.779496], [0.696981, -0.286709, 12.099228], [2.10879, 2.048191, 11.437266], [0.696981, 4.441974, 10.759324], [2.10879, 6.776875, 10.097363], [0.696981, 0.649913, 9.417095], [2.10879, 3.016431, 8.821762], [0.696981, 5.376183, 8.066436], [2.10879, 7.687393, 7.431838], [0.696981, 1.630697, 6.783655], [2.10879, 3.914982, 6.162332], [3.5206, 6.234235, 17.330133], [4.932409, 0.186205, 16.924385], [3.5206, 1.96728, 18.621892], [4.932409, 4.391044, 18.980704], [3.5206, -1.683618, 19.920353], [4.932409, 0.587889, 20.543976], [3.5206, 2.988031, 21.191383], [4.932409, 5.304702, 21.759375], [3.5206, 1.185464, 0.437215], [4.932409, 3.502134, 1.005208], [3.5206, 5.902277, 1.652615], [4.932409, 8.173784, 2.276238], [3.5206, 2.099122, 3.215887], [4.932409, 4.522885, 3.574698], [3.5206, 6.30396, 5.272205], [4.932409, 0.255931, 4.866457], [3.5206, 2.575184, 16.034259], [4.932409, 4.859469, 15.412936], [3.5206, -1.197228, 14.764753], [4.932409, 1.113983, 14.130154], [3.5206, 3.473735, 13.374828], [4.932409, 5.840253, 12.779496], [3.5206, -0.286709, 12.099228], [4.932409, 2.048191, 11.437266], [3.5206, 4.441974, 10.759324], [4.932409, 6.776875, 10.097363], [3.5206, 0.649913, 9.417095], [4.932409, 3.016431, 8.821762], [3.5206, 5.376183, 8.066436], [4.932409, 7.687393, 7.431838], [3.5206, 1.630697, 6.783655], [4.932409, 3.914982, 6.162332], [6.344218, 6.234235, 17.330133], [7.756028, 0.186205, 16.924385], [6.344218, 1.96728, 18.621892], [7.756028, 4.391044, 18.980704], [6.344218, -1.683618, 19.920353], [7.756028, 0.587889, 20.543976], [6.344218, 2.988031, 21.191383], [7.756028, 5.304702, 21.759375], [6.344218, 1.185464, 0.437215], [7.756028, 3.502134, 1.005208], [6.344218, 5.902277, 1.652615], [7.756028, 8.173784, 2.276238], [6.344218, 2.099122, 3.215887], [7.756028, 4.522885, 3.574698], [6.344218, 6.30396, 5.272205], [7.756028, 0.255931, 4.866457], [6.344218, 2.575184, 16.034259], [7.756028, 4.859469, 15.412936], [6.344218, -1.197228, 14.764753], [7.756028, 1.113983, 14.130154], [6.344218, 3.473735, 13.374828], [7.756028, 5.840253, 12.779496], [6.344218, -0.286709, 12.099228], [7.756028, 2.048191, 11.437266], [6.344218, 4.441974, 10.759324], [7.756028, 6.776875, 10.097363], [6.344218, 0.649913, 9.417095], [7.756028, 3.016431, 8.821762], [6.344218, 5.376183, 8.066436], [7.756028, 7.687393, 7.431838], [6.344218, 1.630697, 6.783655], [7.756028, 3.914982, 6.162332]]}, "relaxed_by_dft_angstrom": {"symbols": ["Al", "Al", "Al", "Al", "Al", "Al", "Al", "Al", "Al", "Al", "Al", "Al", "Al", "Al", "Al", "Al", "Al", "Al", "Al", "Al", "Al", "Al", "Al", "Al", "Al", "Al", "Al", "Al", "Al", "Al", "Al", "Al", "Al", "Al", "Al", "Al", "Al", "Al", "Al", "Al", "Al", "Al", "Al", "Al", "Al", "Al", "Al", "Al", "Al", "Al", "Al", "Al", "Al", "Al", "Al", "Al", "Al", "Al", "Al", "Al", "Al", "Al", "Al", "Al", "Al", "Al", "Al", "Al", "Al", "Al", "Al", "Al", "Al", "Al", "Al", "Al", "Al", "Al", "Al", "Al", "Al", "Al", "Al", "Al", "Al", "Al", "Al", "Al", "Al", "Al", "Al", "Al", "Al", "Al", "Al", "Al"], "cell": [[8.470856, 0.0, 0.0], [0.0, 8.470856, 0.0], [0.0, -1.976533, 22.169873]], "positions": [[0.696981, 6.229001, 17.336479], [2.10879, 0.177222, 16.872557], [0.696981, 1.940327, 18.605692], [2.10879, 4.371226, 19.00581], [0.696981, -1.684727, 19.921226], [2.10879, 0.599334, 20.554629], [0.696981, 2.985345, 21.175423], [2.10879, 5.308832, 21.767718], [0.696981, 1.181334, 0.428872], [2.10879, 3.50482, 1.021167], [0.696981, 5.890831, 1.641961], [2.10879, 8.174893, 2.275364], [0.696981, 2.118939, 3.190781], [2.10879, 4.549839, 3.590899], [0.696981, 6.312944, 5.324033], [2.10879, 0.261165, 4.860111], [0.696981, 2.576846, 16.02574], [2.10879, 4.871409, 15.406802], [0.696981, -1.206397, 14.759712], [2.10879, 1.113511, 14.11714], [0.696981, 3.477314, 13.383515], [2.10879, 5.834682, 12.773413], [0.696981, -0.284554, 12.097152], [2.10879, 2.055143, 11.438552], [0.696981, 4.435023, 10.758039], [2.10879, 6.774719, 10.099438], [0.696981, 0.655483, 9.423177], [2.10879, 3.012851, 8.813076], [0.696981, 5.376655, 8.079451], [2.10879, 7.696562, 7.436878], [0.696981, 1.618757, 6.789789], [2.10879, 3.913319, 6.170851], [3.5206, 6.229001, 17.336479], [4.932409, 0.177222, 16.872557], [3.5206, 1.940327, 18.605692], [4.932409, 4.371226, 19.00581], [3.5206, -1.684727, 19.921226], [4.932409, 0.599334, 20.554629], [3.5206, 2.985345, 21.175423], [4.932409, 5.308832, 21.767718], [3.5206, 1.181334, 0.428872], [4.932409, 3.50482, 1.021167], [3.5206, 5.890831, 1.641961], [4.932409, 8.174893, 2.275364], [3.5206, 2.118939, 3.190781], [4.932409, 4.549839, 3.590899], [3.5206, 6.312944, 5.324033], [4.932409, 0.261165, 4.860111], [3.5206, 2.576846, 16.02574], [4.932409, 4.871409, 15.406802], [3.5206, -1.206397, 14.759712], [4.932409, 1.113511, 14.11714], [3.5206, 3.477314, 13.383515], [4.932409, 5.834682, 12.773413], [3.5206, -0.284554, 12.097152], [4.932409, 2.055143, 11.438552], [3.5206, 4.435023, 10.758039], [4.932409, 6.774719, 10.099438], [3.5206, 0.655483, 9.423177], [4.932409, 3.012851, 8.813076], [3.5206, 5.376655, 8.079451], [4.932409, 7.696562, 7.436878], [3.5206, 1.618757, 6.789789], [4.932409, 3.913319, 6.170851], [6.344218, 6.229001, 17.336479], [7.756028, 0.177222, 16.872557], [6.344218, 1.940327, 18.605692], [7.756028, 4.371226, 19.00581], [6.344218, -1.684727, 19.921226], [7.756028, 0.599334, 20.554629], [6.344218, 2.985345, 21.175423], [7.756028, 5.308832, 21.767718], [6.344218, 1.181334, 0.428872], [7.756028, 3.50482, 1.021167], [6.344218, 5.890831, 1.641961], [7.756028, 8.174893, 2.275364], [6.344218, 2.118939, 3.190781], [7.756028, 4.549839, 3.590899], [6.344218, 6.312944, 5.324033], [7.756028, 0.261165, 4.860111], [6.344218, 2.576846, 16.02574], [7.756028, 4.871409, 15.406802], [6.344218, -1.206397, 14.759712], [7.756028, 1.113511, 14.11714], [6.344218, 3.477314, 13.383515], [7.756028, 5.834682, 12.773413], [6.344218, -0.284554, 12.097152], [7.756028, 2.055143, 11.438552], [6.344218, 4.435023, 10.758039], [7.756028, 6.774719, 10.099438], [6.344218, 0.655483, 9.423177], [7.756028, 3.012851, 8.813076], [6.344218, 5.376655, 8.079451], [7.756028, 7.696562, 7.436878], [6.344218, 1.618757, 6.789789], [7.756028, 3.913319, 6.170851]]}}, {"cell": "Σ9(221) tilt boundary with one Mg", "site": "in place of one Al, 0.4 Å from site 4, with like sites only 2.82 Å apart, 14 neighbours at 2.87–3.30 Å and the next at 4.29", "energy_from_the_grain_eV": -0.418, "k_mesh": [6, 6, 2], "energy_eV": -53260.21167630265, "stress_GPa": [[0.4015, -0.0, -0.0], [-0.0, 0.2256, 0.1878], [-0.0, 0.1878, -0.1074]], "total_site_moment_bohr_magnetons": 0.0, "start_made_by": "relaxation in the learned potential PET-OMat", "start_angstrom": {"symbols": ["Al", "Al", "Al", "Al", "Al", "Al", "Al", "Al", "Al", "Al", "Al", "Al", "Al", "Al", "Al", "Al", "Al", "Al", "Al", "Al", "Al", "Al", "Al", "Al", "Al", "Al", "Al", "Al", "Al", "Al", "Al", "Al", "Al", "Al", "Al", "Al", "Al", "Al", "Al", "Al", "Al", "Al", "Al", "Al", "Al", "Al", "Al", "Al", "Al", "Al", "Al", "Al", "Al", "Al", "Al", "Al", "Al", "Al", "Al", "Al", "Al", "Al", "Al", "Al", "Al", "Al", "Al", "Mg", "Al", "Al", "Al", "Al", "Al", "Al", "Al", "Al", "Al", "Al", "Al", "Al", "Al", "Al", "Al", "Al", "Al", "Al", "Al", "Al", "Al", "Al", "Al", "Al", "Al", "Al", "Al", "Al"], "cell": [[8.470856, 0.0, 0.0], [0.0, 8.470856, 0.0], [0.0, -1.976533, 22.169873]], "positions": [[0.725552, 6.408401, 17.337739], [2.121465, 0.274516, 16.722216], [0.725458, 1.700515, 18.64511], [2.149574, 4.222345, 18.794336], [0.70983, -1.889993, 19.965964], [2.118211, 0.405125, 20.617045], [0.702229, 2.834071, 21.149425], [2.110329, 5.132036, 21.802727], [0.698116, 1.00137, 0.475854], [2.110563, 3.365759, 1.021199], [0.697161, 5.727602, 1.657748], [2.108069, 7.990462, 2.348999], [0.697398, 2.0184, 3.124906], [2.108558, 4.430074, 3.615486], [0.697634, 6.355367, 5.234497], [2.109635, 0.316038, 4.885649], [0.704125, 2.730766, 16.139511], [2.110672, 5.001951, 15.431678], [0.697279, -1.104515, 14.714554], [2.11098, 1.263756, 14.134626], [0.69543, 3.592829, 13.438192], [2.108717, 5.935271, 12.769324], [0.697379, -0.160197, 12.105269], [2.108914, 2.171115, 11.457582], [0.697458, 4.533749, 10.780179], [2.109547, 6.881, 10.117103], [0.697747, 0.750244, 9.428806], [2.10956, 3.104243, 8.838719], [0.697753, 5.476158, 8.106173], [2.109689, 7.768571, 7.43121], [0.698116, 1.707875, 6.805751], [2.109897, 4.021683, 6.221039], [3.521544, 6.37005, 17.342474], [4.921622, 0.274516, 16.722216], [3.521544, 1.734131, 18.644611], [4.893514, 4.222345, 18.794336], [3.521544, -1.903348, 19.965637], [4.924877, 0.405125, 20.617045], [3.521544, 2.844578, 21.152059], [4.932758, 5.132036, 21.802727], [3.521544, 0.998695, 0.480845], [4.932524, 3.365759, 1.021199], [3.521544, 5.727896, 1.661491], [4.935019, 7.990462, 2.348999], [3.521544, 2.019137, 3.128093], [4.93453, 4.430074, 3.615486], [3.521544, 6.355225, 5.233096], [4.933453, 0.316038, 4.885649], [3.521544, 2.745513, 16.137745], [4.932415, 5.001951, 15.431678], [3.521544, -1.107244, 14.712109], [4.932107, 1.263756, 14.134626], [3.521544, 3.591251, 13.431197], [4.93437, 5.935271, 12.769324], [3.521544, -0.160965, 12.104374], [4.934173, 2.171115, 11.457582], [3.521544, 4.534406, 10.778561], [4.933541, 6.881, 10.117103], [3.521544, 0.750678, 9.428867], [4.933528, 3.104243, 8.838719], [3.521544, 5.476634, 8.105694], [4.933399, 7.768571, 7.43121], [3.521544, 1.707676, 6.805959], [4.933191, 4.021683, 6.221039], [6.317536, 6.408401, 17.337739], [7.756972, 0.274164, 16.72762], [6.317629, 1.700515, 18.64511], [7.756972, 4.218633, 18.712665], [6.333257, -1.889993, 19.965964], [7.756972, 0.405056, 20.607441], [6.340859, 2.834071, 21.149425], [7.756972, 5.134358, 21.804877], [6.344971, 1.00137, 0.475854], [7.756972, 3.365622, 1.013999], [6.345926, 5.727602, 1.657748], [7.756972, 7.99122, 2.347932], [6.345689, 2.0184, 3.124906], [7.756972, 4.429181, 3.613311], [6.345454, 6.355367, 5.234497], [7.756972, 0.316817, 4.886694], [6.338963, 2.730766, 16.139511], [7.756972, 5.003954, 15.455189], [6.345808, -1.104515, 14.714554], [7.756972, 1.264293, 14.141189], [6.347657, 3.592829, 13.438192], [7.756972, 5.935287, 12.774286], [6.345708, -0.160197, 12.105269], [7.756972, 2.17155, 11.459905], [6.345629, 4.533749, 10.780179], [7.756972, 6.880268, 10.118984], [6.34534, 0.750244, 9.428806], [7.756972, 3.103732, 8.838386], [6.345335, 5.476158, 8.106173], [7.756972, 7.768698, 7.43247], [6.344972, 1.707875, 6.805751], [7.756972, 4.021694, 6.220128]]}, "relaxed_by_dft_angstrom": {"symbols": ["Al", "Al", "Al", "Al", "Al", "Al", "Al", "Al", "Al", "Al", "Al", "Al", "Al", "Al", "Al", "Al", "Al", "Al", "Al", "Al", "Al", "Al", "Al", "Al", "Al", "Al", "Al", "Al", "Al", "Al", "Al", "Al", "Al", "Al", "Al", "Al", "Al", "Al", "Al", "Al", "Al", "Al", "Al", "Al", "Al", "Al", "Al", "Al", "Al", "Al", "Al", "Al", "Al", "Al", "Al", "Al", "Al", "Al", "Al", "Al", "Al", "Al", "Al", "Al", "Al", "Al", "Al", "Mg", "Al", "Al", "Al", "Al", "Al", "Al", "Al", "Al", "Al", "Al", "Al", "Al", "Al", "Al", "Al", "Al", "Al", "Al", "Al", "Al", "Al", "Al", "Al", "Al", "Al", "Al", "Al", "Al"], "cell": [[8.470856, 0.0, 0.0], [0.0, 8.470856, 0.0], [0.0, -1.976533, 22.169873]], "positions": [[0.728665, 6.40579, 17.3255], [2.121247, 0.275562, 16.773831], [0.726565, 1.722665, 18.650892], [2.151392, 4.213618, 18.7926], [0.7071, -1.8904, 19.954124], [2.114669, 0.401037, 20.603735], [0.699011, 2.838002, 21.141608], [2.108481, 5.131473, 21.788394], [0.696625, 1.001309, 0.46641], [2.109192, 3.367598, 1.007877], [0.697493, 5.732307, 1.645041], [2.107726, 7.995273, 2.342396], [0.696913, 2.013957, 3.134966], [2.108591, 4.437947, 3.604575], [0.69884, 6.359624, 5.263106], [2.108665, 0.318177, 4.882219], [0.70194, 2.721704, 16.144595], [2.109302, 4.986351, 15.430049], [0.697042, -1.101148, 14.729797], [2.110042, 1.256251, 14.145255], [0.695255, 3.594076, 13.434584], [2.109109, 5.941308, 12.777418], [0.697749, -0.165068, 12.108123], [2.108844, 2.168311, 11.460853], [0.698093, 4.538428, 10.781069], [2.109675, 6.877949, 10.111479], [0.697969, 0.751583, 9.434517], [2.109797, 3.111188, 8.83788], [0.697377, 5.473797, 8.097424], [2.109892, 7.77012, 7.435101], [0.697324, 1.704776, 6.809062], [2.110066, 4.011537, 6.213674], [3.521544, 6.359647, 17.33141], [4.921841, 0.275562, 16.773831], [3.521544, 1.73655, 18.654684], [4.891696, 4.213618, 18.7926], [3.521544, -1.897548, 19.957104], [4.928418, 0.401037, 20.603735], [3.521544, 2.841675, 21.146201], [4.934607, 5.131473, 21.788394], [3.521544, 1.000127, 0.470937], [4.933896, 3.367598, 1.007877], [3.521544, 5.732766, 1.64758], [4.935362, 7.995273, 2.342396], [3.521544, 2.012489, 3.133685], [4.934497, 4.437947, 3.604575], [3.521544, 6.360522, 5.258984], [4.934422, 0.318177, 4.882219], [3.521544, 2.734853, 16.148679], [4.933786, 4.986351, 15.430049], [3.521544, -1.10102, 14.729479], [4.933046, 1.256251, 14.145255], [3.521544, 3.591478, 13.426607], [4.933979, 5.941308, 12.777418], [3.521544, -0.166388, 12.109056], [4.934244, 2.168311, 11.460853], [3.521544, 4.537959, 10.77996], [4.933413, 6.877949, 10.111479], [3.521544, 0.752148, 9.435143], [4.93329, 3.111188, 8.83788], [3.521544, 5.4749, 8.096891], [4.933196, 7.77012, 7.435101], [3.521544, 1.704136, 6.810705], [4.933021, 4.011537, 6.213674], [6.314423, 6.40579, 17.3255], [7.756972, 0.277827, 16.781978], [6.316523, 1.722665, 18.650892], [7.756972, 4.236375, 18.669025], [6.335988, -1.8904, 19.954124], [7.756972, 0.404746, 20.589025], [6.344077, 2.838002, 21.141608], [7.756972, 5.134908, 21.787855], [6.346462, 1.001309, 0.46641], [7.756972, 3.366503, 1.001654], [6.345594, 5.732307, 1.645041], [7.756972, 7.991933, 2.340179], [6.346175, 2.013957, 3.134966], [7.756972, 4.439511, 3.602703], [6.344248, 6.359624, 5.263106], [7.756972, 0.318659, 4.882245], [6.341148, 2.721704, 16.144595], [7.756972, 4.992177, 15.459368], [6.346046, -1.101148, 14.729797], [7.756972, 1.25581, 14.151758], [6.347832, 3.594076, 13.434584], [7.756972, 5.940609, 12.783451], [6.345338, -0.165068, 12.108123], [7.756972, 2.16878, 11.462747], [6.344995, 4.538428, 10.781069], [7.756972, 6.876817, 10.114613], [6.345118, 0.751583, 9.434517], [7.756972, 3.109618, 8.837726], [6.345711, 5.473797, 8.097424], [7.756972, 7.771383, 7.435354], [6.345764, 1.704776, 6.809062], [7.756972, 4.011865, 6.212025]]}}, {"cell": "Σ9(221) tilt boundary with one Mg", "site": "in place of one Al, 0.4 Å from site 5, with like sites only 2.82 Å apart, 14 neighbours at 2.87–3.30 Å and the next at 4.33", "energy_from_the_grain_eV": -0.391, "k_mesh": [6, 6, 2], "energy_eV": -53260.18308860729, "stress_GPa": [[0.4459, -0.0, -0.0], [-0.0, 0.3429, -0.0447], [-0.0, -0.0447, 0.0538]], "total_site_moment_bohr_magnetons": 0.0, "start_made_by": "relaxation in the learned potential PET-OMat", "start_angstrom": {"symbols": ["Al", "Al", "Al", "Al", "Al", "Al", "Al", "Al", "Al", "Al", "Al", "Al", "Al", "Al", "Al", "Al", "Al", "Al", "Al", "Al", "Al", "Al", "Al", "Al", "Al", "Al", "Al", "Al", "Al", "Al", "Al", "Al", "Al", "Al", "Al", "Al", "Al", "Al", "Al", "Al", "Al", "Al", "Al", "Al", "Al", "Al", "Mg", "Al", "Al", "Al", "Al", "Al", "Al", "Al", "Al", "Al", "Al", "Al", "Al", "Al", "Al", "Al", "Al", "Al", "Al", "Al", "Al", "Al", "Al", "Al", "Al", "Al", "Al", "Al", "Al", "Al", "Al", "Al", "Al", "Al", "Al", "Al", "Al", "Al", "Al", "Al", "Al", "Al", "Al", "Al", "Al", "Al", "Al", "Al", "Al", "Al"], "cell": [[8.470856, 0.0, 0.0], [0.0, 8.470856, 0.0], [0.0, -1.976533, 22.169873]], "positions": [[0.697254, 6.458389, 17.36639], [2.109466, 0.32039, 16.738913], [0.698444, 1.73831, 18.664192], [2.11011, 4.197647, 18.597133], [0.70012, -2.1367, 19.988184], [2.109894, 0.237823, 20.519884], [0.69933, 2.724206, 21.16511], [2.111856, 4.973826, 21.897697], [0.696495, 0.832668, 0.434986], [2.109966, 3.220374, 0.944815], [0.696808, 5.562349, 1.734853], [2.10414, 7.848144, 2.422587], [0.688105, 1.864307, 2.974824], [2.091775, 4.171049, 3.62154], [0.657821, 6.425641, 4.964841], [2.083227, 0.461918, 4.913603], [0.697948, 2.795495, 16.169783], [2.109875, 5.066611, 15.471551], [0.698275, -1.043492, 14.733185], [2.10987, 1.3339, 14.161966], [0.698528, 3.664772, 13.469224], [2.110166, 6.008028, 12.794832], [0.698571, -0.076891, 12.131273], [2.110213, 2.253193, 11.478845], [0.699203, 4.620048, 10.808256], [2.111221, 6.977304, 10.148038], [0.696253, 0.836892, 9.444956], [2.11054, 3.198765, 8.864971], [0.697288, 5.5865, 8.1492], [2.101818, 7.859572, 7.423124], [0.688427, 1.825764, 6.845409], [2.088682, 4.163674, 6.254608], [3.521544, 6.459081, 17.367262], [4.933621, 0.32039, 16.738913], [3.521544, 1.737577, 18.663826], [4.932977, 4.197647, 18.597133], [3.521544, -2.136237, 19.990319], [4.933193, 0.237823, 20.519884], [3.521544, 2.722798, 21.166215], [4.931231, 4.973826, 21.897697], [3.521544, 0.833244, 0.442293], [4.933121, 3.220374, 0.944815], [3.521544, 5.559885, 1.744335], [4.938947, 7.848144, 2.422587], [3.521544, 1.864911, 2.983882], [4.951312, 4.171049, 3.62154], [3.521544, 6.418022, 4.973687], [4.95986, 0.461918, 4.913603], [3.521544, 2.795079, 16.169112], [4.933212, 5.066611, 15.471551], [3.521544, -1.043274, 14.733516], [4.933217, 1.3339, 14.161966], [3.521544, 3.665103, 13.467809], [4.932921, 6.008028, 12.794832], [3.521544, -0.077447, 12.128663], [4.932874, 2.253193, 11.478845], [3.521544, 4.6196, 10.804528], [4.931866, 6.977304, 10.148038], [3.521544, 0.836629, 9.437692], [4.932547, 3.198765, 8.864971], [3.521544, 5.58773, 8.133198], [4.941269, 7.859572, 7.423124], [3.521544, 1.825609, 6.83627], [4.954405, 4.163674, 6.254608], [6.345833, 6.458389, 17.36639], [7.756972, 0.320962, 16.738271], [6.344643, 1.73831, 18.664192], [7.756972, 4.197133, 18.610218], [6.342967, -2.1367, 19.988184], [7.756972, 0.237008, 20.516534], [6.343757, 2.724206, 21.16511], [7.756972, 4.974883, 21.891825], [6.346592, 0.832668, 0.434986], [7.756972, 3.221913, 0.939572], [6.346279, 5.562349, 1.734853], [7.756972, 7.834105, 2.427095], [6.354982, 1.864307, 2.974824], [7.756972, 4.195933, 3.622931], [6.385266, 6.425641, 4.964841], [7.756972, 0.435208, 4.91555], [6.345139, 2.795495, 16.169783], [7.756972, 5.066127, 15.470878], [6.344812, -1.043492, 14.733185], [7.756972, 1.333321, 14.161644], [6.344559, 3.664772, 13.469224], [7.756972, 6.007689, 12.796119], [6.344516, -0.076891, 12.131273], [7.756972, 2.254645, 11.480509], [6.343884, 4.620048, 10.808256], [7.756972, 6.978255, 10.15315], [6.346834, 0.836892, 9.444956], [7.756972, 3.201647, 8.868044], [6.345799, 5.5865, 8.1492], [7.756972, 7.841587, 7.420425], [6.35466, 1.825764, 6.845409], [7.756972, 4.192295, 6.252173]]}, "relaxed_by_dft_angstrom": {"symbols": ["Al", "Al", "Al", "Al", "Al", "Al", "Al", "Al", "Al", "Al", "Al", "Al", "Al", "Al", "Al", "Al", "Al", "Al", "Al", "Al", "Al", "Al", "Al", "Al", "Al", "Al", "Al", "Al", "Al", "Al", "Al", "Al", "Al", "Al", "Al", "Al", "Al", "Al", "Al", "Al", "Al", "Al", "Al", "Al", "Al", "Al", "Mg", "Al", "Al", "Al", "Al", "Al", "Al", "Al", "Al", "Al", "Al", "Al", "Al", "Al", "Al", "Al", "Al", "Al", "Al", "Al", "Al", "Al", "Al", "Al", "Al", "Al", "Al", "Al", "Al", "Al", "Al", "Al", "Al", "Al", "Al", "Al", "Al", "Al", "Al", "Al", "Al", "Al", "Al", "Al", "Al", "Al", "Al", "Al", "Al", "Al"], "cell": [[8.470856, 0.0, 0.0], [0.0, 8.470856, 0.0], [0.0, -1.976533, 22.169873]], "positions": [[0.696784, 6.459792, 17.355921], [2.110194, 0.336488, 16.783298], [0.698783, 1.734815, 18.680768], [2.10856, 4.181899, 18.542122], [0.700589, -2.15256, 19.9805], [2.110605, 0.222313, 20.526469], [0.699675, 2.737796, 21.159835], [2.112373, 4.985055, 21.900176], [0.697003, 0.843402, 0.44062], [2.110913, 3.233838, 0.941612], [0.699528, 5.579937, 1.732743], [2.104783, 7.855219, 2.438804], [0.688811, 1.846637, 3.004428], [2.08795, 4.159725, 3.604086], [0.655217, 6.446271, 4.973959], [2.083549, 0.463857, 4.923778], [0.697442, 2.790836, 16.185324], [2.110087, 5.053105, 15.471364], [0.697922, -1.035285, 14.751047], [2.109359, 1.330987, 14.16842], [0.69787, 3.66605, 13.463523], [2.109992, 6.017791, 12.803438], [0.6982, -0.085925, 12.128332], [2.109938, 2.248351, 11.476804], [0.69854, 4.626551, 10.806249], [2.110907, 6.968985, 10.134522], [0.698279, 0.832622, 9.441106], [2.11049, 3.209645, 8.863093], [0.698146, 5.581142, 8.126966], [2.106325, 7.847714, 7.414259], [0.690583, 1.831372, 6.846083], [2.091655, 4.156147, 6.242167], [3.521544, 6.460906, 17.357183], [4.932893, 0.336488, 16.783298], [3.521544, 1.736667, 18.682027], [4.934527, 4.181899, 18.542122], [3.521544, -2.154842, 19.982486], [4.932482, 0.222313, 20.526469], [3.521544, 2.737931, 21.165986], [4.930714, 4.985055, 21.900176], [3.521544, 0.84557, 0.446568], [4.932174, 3.233838, 0.941612], [3.521544, 5.577177, 1.752576], [4.938304, 7.855219, 2.438804], [3.521544, 1.844376, 3.014529], [4.955137, 4.159725, 3.604086], [3.521544, 6.411926, 4.917164], [4.959538, 0.463857, 4.923778], [3.521544, 2.78804, 16.183907], [4.933, 5.053105, 15.471364], [3.521544, -1.034172, 14.750668], [4.933728, 1.330987, 14.16842], [3.521544, 3.666338, 13.461771], [4.933095, 6.017791, 12.803438], [3.521544, -0.086092, 12.126996], [4.933149, 2.248351, 11.476804], [3.521544, 4.626891, 10.803558], [4.93218, 6.968985, 10.134522], [3.521544, 0.834549, 9.436137], [4.932598, 3.209645, 8.863093], [3.521544, 5.5771, 8.114627], [4.936762, 7.847714, 7.414259], [3.521544, 1.827553, 6.834422], [4.951432, 4.156147, 6.242167], [6.346303, 6.459792, 17.355921], [7.756972, 0.336921, 16.780552], [6.344304, 1.734815, 18.680768], [7.756972, 4.181038, 18.557698], [6.342498, -2.15256, 19.9805], [7.756972, 0.223958, 20.528535], [6.343412, 2.737796, 21.159835], [7.756972, 4.986891, 21.893887], [6.346084, 0.843402, 0.44062], [7.756972, 3.234739, 0.938188], [6.343559, 5.579937, 1.732743], [7.756972, 7.838113, 2.446375], [6.354276, 1.846637, 3.004428], [7.756972, 4.193488, 3.60611], [6.38787, 6.446271, 4.973959], [7.756972, 0.45473, 4.922333], [6.345645, 2.790836, 16.185324], [7.756972, 5.052513, 15.470207], [6.345166, -1.035285, 14.751047], [7.756972, 1.330932, 14.16774], [6.345218, 3.66605, 13.463523], [7.756972, 6.01858, 12.804175], [6.344888, -0.085925, 12.128332], [7.756972, 2.248951, 11.476642], [6.344548, 4.626551, 10.806249], [7.756972, 6.969211, 10.138791], [6.344808, 0.832622, 9.441106], [7.756972, 3.208367, 8.866046], [6.344941, 5.581142, 8.126966], [7.756972, 7.838223, 7.41086], [6.352505, 1.831372, 6.846083], [7.756972, 4.176257, 6.242719]]}}, {"cell": "Σ9(221) tilt boundary with one Mg", "site": "in place of one Al, 0.3 Å from site 3, with like sites only 2.82 Å apart, 10 neighbours at 2.69–3.00 Å and the next at 3.36", "energy_from_the_grain_eV": -0.09, "k_mesh": [6, 6, 2], "energy_eV": -53259.8792705442, "stress_GPa": [[0.422, -0.0, -0.0], [-0.0, 0.2864, 0.1465], [-0.0, 0.1465, -0.4419]], "total_site_moment_bohr_magnetons": 0.0, "start_made_by": "relaxation in the learned potential PET-OMat", "start_angstrom": {"symbols": ["Al", "Al", "Al", "Al", "Al", "Al", "Al", "Al", "Al", "Al", "Al", "Al", "Al", "Al", "Al", "Al", "Al", "Al", "Al", "Al", "Al", "Al", "Al", "Al", "Al", "Al", "Al", "Al", "Al", "Al", "Al", "Mg", "Al", "Al", "Al", "Al", "Al", "Al", "Al", "Al", "Al", "Al", "Al", "Al", "Al", "Al", "Al", "Al", "Al", "Al", "Al", "Al", "Al", "Al", "Al", "Al", "Al", "Al", "Al", "Al", "Al", "Al", "Al", "Al", "Al", "Al", "Al", "Al", "Al", "Al", "Al", "Al", "Al", "Al", "Al", "Al", "Al", "Al", "Al", "Al", "Al", "Al", "Al", "Al", "Al", "Al", "Al", "Al", "Al", "Al", "Al", "Al", "Al", "Al", "Al", "Al"], "cell": [[8.470856, 0.0, 0.0], [0.0, 8.470856, 0.0], [0.0, -1.976533, 22.169873]], "positions": [[0.69864, 6.198641, 17.336979], [2.109734, 0.154809, 16.923806], [0.696426, 2.000831, 18.598998], [2.109734, 4.425688, 19.04991], [0.695998, -1.574351, 19.891352], [2.109734, 0.690282, 20.546223], [0.693612, 3.072361, 21.163967], [2.109734, 5.421728, 21.744214], [0.702779, 1.282235, 0.421231], [2.109734, 3.603905, 0.997006], [0.664964, 6.030429, 1.564303], [2.109734, 8.279537, 2.288897], [0.708931, 2.247296, 3.227353], [2.109734, 4.795872, 3.449072], [0.698964, 6.324064, 5.380757], [2.109734, 0.318611, 4.886832], [0.698103, 2.521227, 16.009475], [2.109734, 4.823543, 15.412705], [0.697499, -1.247739, 14.780841], [2.109734, 1.058235, 14.118452], [0.698436, 3.425161, 13.38353], [2.109734, 5.779069, 12.790428], [0.699126, -0.352917, 12.112817], [2.109734, 1.997653, 11.445514], [0.699129, 4.370592, 10.766387], [2.109734, 6.694845, 10.10641], [0.698247, 0.57971, 9.470844], [2.109734, 2.957917, 8.799449], [0.694547, 5.283659, 8.055849], [2.109734, 7.620854, 7.468851], [0.658768, 1.505125, 6.882217], [2.109734, 3.713066, 5.923625], [3.520828, 6.198641, 17.336979], [4.934437, 0.153821, 16.927508], [3.523042, 2.000831, 18.598998], [4.93486, 4.426549, 19.042931], [3.523471, -1.574351, 19.891352], [4.93148, 0.698483, 20.563523], [3.525857, 3.072361, 21.163967], [4.944511, 5.425243, 21.733862], [3.51669, 1.282235, 0.421231], [4.934564, 3.60129, 1.045232], [3.554504, 6.030429, 1.564303], [4.938568, 8.308766, 2.258188], [3.510538, 2.247296, 3.227353], [4.916901, 4.669743, 3.596359], [3.520505, 6.324064, 5.380757], [4.930394, 0.26224, 4.85967], [3.521366, 2.521227, 16.009475], [4.932591, 4.82376, 15.411284], [3.521969, -1.247739, 14.780841], [4.933971, 1.056604, 14.122805], [3.521033, 3.425161, 13.38353], [4.932669, 5.779623, 12.786214], [3.520343, -0.352917, 12.112817], [4.932734, 1.99164, 11.457404], [3.52034, 4.370592, 10.766387], [4.929897, 6.695472, 10.1036], [3.521221, 0.57971, 9.470844], [4.938597, 2.949384, 8.834354], [3.524922, 5.283659, 8.055849], [4.941306, 7.624414, 7.465175], [3.560701, 1.505125, 6.882217], [4.973309, 3.814495, 6.143251], [6.345162, 6.197114, 17.333574], [7.755888, 0.153821, 16.927508], [6.345162, 2.000531, 18.606199], [7.755465, 4.426549, 19.042931], [6.345162, -1.562366, 19.883193], [7.758844, 0.698483, 20.563523], [6.345162, 3.072929, 21.183536], [7.745814, 5.425243, 21.733862], [6.345162, 1.294609, 0.418954], [7.75576, 3.60129, 1.045232], [6.345162, 6.005823, 1.63284], [7.751757, 8.308766, 2.258188], [6.345162, 2.226177, 3.284294], [7.773423, 4.669743, 3.596359], [6.345162, 6.314109, 5.375569], [7.75993, 0.26224, 4.85967], [6.345162, 2.521787, 16.014213], [7.757734, 4.82376, 15.411284], [6.345162, -1.248107, 14.779566], [7.756354, 1.056604, 14.122805], [6.345162, 3.424738, 13.38914], [7.757656, 5.779623, 12.786214], [6.345162, -0.353317, 12.109203], [7.757591, 1.99164, 11.457404], [6.345162, 4.371947, 10.774938], [7.760428, 6.695472, 10.1036], [6.345162, 0.580908, 9.458126], [7.751727, 2.949384, 8.834354], [6.345162, 5.292474, 8.082966], [7.749019, 7.624414, 7.465175], [6.345162, 1.531347, 6.830881], [7.717016, 3.814495, 6.143251]]}, "relaxed_by_dft_angstrom": {"symbols": ["Al", "Al", "Al", "Al", "Al", "Al", "Al", "Al", "Al", "Al", "Al", "Al", "Al", "Al", "Al", "Al", "Al", "Al", "Al", "Al", "Al", "Al", "Al", "Al", "Al", "Al", "Al", "Al", "Al", "Al", "Al", "Mg", "Al", "Al", "Al", "Al", "Al", "Al", "Al", "Al", "Al", "Al", "Al", "Al", "Al", "Al", "Al", "Al", "Al", "Al", "Al", "Al", "Al", "Al", "Al", "Al", "Al", "Al", "Al", "Al", "Al", "Al", "Al", "Al", "Al", "Al", "Al", "Al", "Al", "Al", "Al", "Al", "Al", "Al", "Al", "Al", "Al", "Al", "Al", "Al", "Al", "Al", "Al", "Al", "Al", "Al", "Al", "Al", "Al", "Al", "Al", "Al", "Al", "Al", "Al", "Al"], "cell": [[8.470856, 0.0, 0.0], [0.0, 8.470856, 0.0], [0.0, -1.976533, 22.169873]], "positions": [[0.699449, 6.199761, 17.334654], [2.109734, 0.149524, 16.9129], [0.697376, 2.000748, 18.600084], [2.109734, 4.433719, 19.044656], [0.697092, -1.575722, 19.893392], [2.109734, 0.69198, 20.554354], [0.69798, 3.0748, 21.174525], [2.109734, 5.424919, 21.75143], [0.699756, 1.289323, 0.430784], [2.109734, 3.603552, 1.012224], [0.673244, 6.028536, 1.582376], [2.109734, 8.296839, 2.282105], [0.708989, 2.248564, 3.268037], [2.109734, 4.781032, 3.461028], [0.695278, 6.311256, 5.363358], [2.109734, 0.297011, 4.888165], [0.697947, 2.525479, 16.00821], [2.109734, 4.825775, 15.409209], [0.697172, -1.250763, 14.774565], [2.109734, 1.054821, 14.123026], [0.698737, 3.42001, 13.384795], [2.109734, 5.775857, 12.783015], [0.69979, -0.351424, 12.11227], [2.109734, 1.995415, 11.446571], [0.699644, 4.368119, 10.762556], [2.109734, 6.700112, 10.104736], [0.698525, 0.583917, 9.458207], [2.109734, 2.948919, 8.798859], [0.701827, 5.287165, 8.058318], [2.109734, 7.626623, 7.459415], [0.662323, 1.516513, 6.860396], [2.109734, 3.728314, 5.934706], [3.520019, 6.199761, 17.334654], [4.933893, 0.151869, 16.905044], [3.522092, 2.000748, 18.600084], [4.934767, 4.432407, 19.038386], [3.522376, -1.575722, 19.893392], [4.932048, 0.697513, 20.567243], [3.521488, 3.0748, 21.174525], [4.94064, 5.424312, 21.743589], [3.519712, 1.289323, 0.430784], [4.930746, 3.603948, 1.042174], [3.546224, 6.028536, 1.582376], [4.933751, 8.307484, 2.26546], [3.510479, 2.248564, 3.268037], [4.922445, 4.662556, 3.585318], [3.52419, 6.311256, 5.363358], [4.936792, 0.24057, 4.869189], [3.521522, 2.525479, 16.00821], [4.933472, 4.825364, 15.412559], [3.522297, -1.250763, 14.774565], [4.933888, 1.055193, 14.124459], [3.520731, 3.42001, 13.384795], [4.932355, 5.777839, 12.784346], [3.519678, -0.351424, 12.11227], [4.932892, 1.991879, 11.451941], [3.519825, 4.368119, 10.762556], [4.928498, 6.699249, 10.107081], [3.520944, 0.583917, 9.458207], [4.935556, 2.949509, 8.828538], [3.517641, 5.287165, 8.058318], [4.939094, 7.626997, 7.466242], [3.557145, 1.516513, 6.860396], [4.972947, 3.829535, 6.142248], [6.345162, 6.200098, 17.334202], [7.756432, 0.151869, 16.905044], [6.345162, 1.998901, 18.605627], [7.755557, 4.432407, 19.038386], [6.345162, -1.569743, 19.889564], [7.758277, 0.697513, 20.567243], [6.345162, 3.073911, 21.188463], [7.749684, 5.424312, 21.743589], [6.345162, 1.294056, 0.430971], [7.759578, 3.603948, 1.042174], [6.345162, 6.009637, 1.630987], [7.756574, 8.307484, 2.26546], [6.345162, 2.221819, 3.267715], [7.76788, 4.662556, 3.585318], [6.345162, 6.291704, 5.365492], [7.753532, 0.24057, 4.869189], [6.345162, 2.525358, 16.012045], [7.756852, 4.825364, 15.412559], [6.345162, -1.250879, 14.773452], [7.756437, 1.055193, 14.124459], [6.345162, 3.422054, 13.389527], [7.757969, 5.777839, 12.784346], [6.345162, -0.350654, 12.109509], [7.757432, 1.991879, 11.451941], [6.345162, 4.368078, 10.772929], [7.761826, 6.699249, 10.107081], [6.345162, 0.584362, 9.44922], [7.754769, 2.949509, 8.828538], [6.345162, 5.300286, 8.090361], [7.751231, 7.626997, 7.466242], [6.345162, 1.543605, 6.827953], [7.717378, 3.829535, 6.142248]]}}, {"cell": "clean Σ5(100) twist boundary", "dft_version": "0.2.0", "k_mesh": [6, 6, 3], "energy_eV": -54036.166328164334, "stress_GPa": [[-0.0822, -0.0, -0.0], [-0.0, -0.0822, -0.0], [-0.0, -0.0, 0.0607]], "total_site_moment_bohr_magnetons": 0.0, "start_made_by": "relaxation in the learned potential PET-OMat", "start_angstrom": {"symbols": ["Al", "Al", "Al", "Al", "Al", "Al", "Al", "Al", "Al", "Al", "Al", "Al", "Al", "Al", "Al", "Al", "Al", "Al", "Al", "Al", "Al", "Al", "Al", "Al", "Al", "Al", "Al", "Al", "Al", "Al", "Al", "Al", "Al", "Al", "Al", "Al", "Al", "Al", "Al", "Al", "Al", "Al", "Al", "Al", "Al", "Al", "Al", "Al", "Al", "Al", "Al", "Al", "Al", "Al", "Al", "Al", "Al", "Al", "Al", "Al", "Al", "Al", "Al", "Al", "Al", "Al", "Al", "Al", "Al", "Al", "Al", "Al", "Al", "Al", "Al", "Al", "Al", "Al", "Al", "Al", "Al", "Al", "Al", "Al", "Al", "Al", "Al", "Al", "Al", "Al", "Al", "Al", "Al", "Al", "Al", "Al", "Al", "Al", "Al", "Al"], "cell": [[8.470856, -2.823619, 0.0], [2.823619, 8.470856, 0.0], [0.0, 0.0, 20.58118]], "positions": [[8.517348, 2.844556, 16.66995], [2.781932, 2.82742, 16.66995], [2.834589, 5.615518, 16.66995], [8.473259, -2.81125, 16.311256], [8.464691, 0.056458, 16.66995], [9.920621, 4.264508, 18.564726], [4.254542, 4.212245, 18.564726], [7.044739, 1.459731, 18.564726], [1.37866, 1.407468, 18.564726], [9.885069, 1.424179, 18.669781], [8.473259, -2.81125, 0.010575], [8.441166, 0.01329, 0.010575], [8.47418, 2.868081, 0.010575], [2.8251, 2.803895, 0.010575], [2.858114, 5.658686, 0.010575], [1.37866, 1.407468, 2.037605], [9.885069, 1.424179, 1.93255], [9.920621, 4.264508, 2.037605], [4.254542, 4.212245, 2.037605], [7.044739, 1.459731, 2.037605], [2.781932, 2.82742, 3.932381], [2.834589, 5.615518, 3.932381], [5.64964, 2.835988, 4.291075], [8.464691, 0.056458, 3.932381], [8.517348, 2.844556, 3.932381], [3.141691, 6.536823, 14.222971], [8.15759, -0.864847, 14.222971], [7.596043, 3.151658, 14.222971], [9.885069, 1.424179, 14.581665], [3.703238, 2.520319, 14.222971], [7.943236, 1.160232, 12.328196], [1.678159, 2.305965, 12.328196], [9.621122, 3.366012, 12.328196], [3.356045, 4.511744, 12.328196], [5.64964, 2.835988, 12.22314], [9.885069, 1.424179, 10.301166], [3.654588, 2.527399, 10.301166], [3.13461, 6.488174, 10.301166], [8.16467, -0.816198, 10.301166], [7.644692, 3.144577, 10.301166], [3.356045, 4.511744, 8.274135], [8.473259, -2.81125, 8.379191], [7.943236, 1.160232, 8.274135], [1.678159, 2.305965, 8.274135], [9.621122, 3.366012, 8.274135], [8.15759, -0.864847, 6.37936], [7.596043, 3.151658, 6.37936], [9.885069, 1.424179, 6.020666], [3.703238, 2.520319, 6.37936], [3.141691, 6.536823, 6.37936], [2.870111, 0.020937, 16.66995], [8.42917, 5.651039, 16.66995], [5.658208, -0.03172, 16.66995], [5.64964, 2.835988, 16.311256], [5.641073, 5.703696, 16.66995], [4.273384, 1.44089, 18.564726], [7.078161, -1.434993, 18.564726], [4.22112, 7.106969, 18.564726], [7.025897, 4.231086, 18.564726], [4.237831, -1.39944, 18.669781], [5.64964, 2.835988, 0.010575], [5.617548, 5.660528, 0.010575], [2.826943, 0.044462, 0.010575], [8.472338, 5.627514, 0.010575], [5.681733, 0.011448, 0.010575], [7.025897, 4.231086, 2.037605], [4.237831, -1.39944, 1.93255], [4.273384, 1.44089, 2.037605], [7.078161, -1.434993, 2.037605], [4.22112, 7.106969, 2.037605], [8.42917, 5.651039, 3.932381], [5.658208, -0.03172, 3.932381], [0.002403, 0.012369, 4.291075], [5.641073, 5.703696, 3.932381], [2.870111, 0.020937, 3.932381], [5.96531, 0.889586, 14.222971], [5.333971, 4.782391, 14.222971], [1.948805, 0.328039, 14.222971], [4.237831, -1.39944, 14.581665], [9.350475, 5.343937, 14.222971], [5.119617, 6.80747, 12.328196], [7.325396, 5.129583, 12.328196], [3.973885, 0.542393, 12.328196], [6.179664, -1.135494, 12.328196], [0.002403, 0.012369, 12.22314], [4.237831, -1.39944, 10.301166], [9.301826, 5.351018, 10.301166], [5.958229, 0.840936, 10.301166], [5.341052, 4.83104, 10.301166], [1.997455, 0.320958, 10.301166], [6.179664, -1.135494, 8.274135], [5.64964, 2.835988, 8.379191], [5.119617, 6.80747, 8.274135], [7.325396, 5.129583, 8.274135], [3.973885, 0.542393, 8.274135], [5.333971, 4.782391, 6.37936], [1.948805, 0.328039, 6.37936], [4.237831, -1.39944, 6.020666], [9.350475, 5.343937, 6.37936], [5.96531, 0.889586, 6.37936]]}, "relaxed_by_dft_angstrom": {"symbols": ["Al", "Al", "Al", "Al", "Al", "Al", "Al", "Al", "Al", "Al", "Al", "Al", "Al", "Al", "Al", "Al", "Al", "Al", "Al", "Al", "Al", "Al", "Al", "Al", "Al", "Al", "Al", "Al", "Al", "Al", "Al", "Al", "Al", "Al", "Al", "Al", "Al", "Al", "Al", "Al", "Al", "Al", "Al", "Al", "Al", "Al", "Al", "Al", "Al", "Al", "Al", "Al", "Al", "Al", "Al", "Al", "Al", "Al", "Al", "Al", "Al", "Al", "Al", "Al", "Al", "Al", "Al", "Al", "Al", "Al", "Al", "Al", "Al", "Al", "Al", "Al", "Al", "Al", "Al", "Al", "Al", "Al", "Al", "Al", "Al", "Al", "Al", "Al", "Al", "Al", "Al", "Al", "Al", "Al", "Al", "Al", "Al", "Al", "Al", "Al"], "cell": [[8.470856, -2.823619, 0.0], [2.823619, 8.470856, 0.0], [0.0, 0.0, 20.58118]], "positions": [[8.516892, 2.835387, 16.662314], [2.782389, 2.836589, 16.662314], [2.825421, 5.615974, 16.662314], [8.473259, -2.811249, 16.359196], [8.47386, 0.056002, 16.662314], [9.909725, 4.260943, 18.573908], [4.250977, 4.223141, 18.573908], [7.048304, 1.448835, 18.573908], [1.389556, 1.411033, 18.573908], [9.885068, 1.424179, 18.658242], [8.473259, -2.811249, 0.010576], [8.453695, 0.012795, 0.010576], [8.473685, 2.855552, 0.010576], [2.825596, 2.816424, 0.010576], [2.845586, 5.659181, 0.010576], [1.389556, 1.411033, 2.028423], [9.885068, 1.424179, 1.944089], [9.909725, 4.260943, 2.028423], [4.250977, 4.223141, 2.028423], [7.048304, 1.448835, 2.028423], [2.782389, 2.836589, 3.940017], [2.825421, 5.615974, 3.940017], [5.64964, 2.835988, 4.243135], [8.47386, 0.056002, 3.940017], [8.516892, 2.835387, 3.940017], [3.134082, 6.541959, 14.230607], [8.165199, -0.869983, 14.230607], [7.590907, 3.144048, 14.230607], [9.885068, 1.424179, 14.533725], [3.708374, 2.527928, 14.230607], [7.933846, 1.153654, 12.319013], [1.684737, 2.296575, 12.319013], [9.614544, 3.375401, 12.319013], [3.365435, 4.518322, 12.319013], [5.64964, 2.835988, 12.234679], [9.885068, 1.424179, 10.301166], [3.66171, 2.53772, 10.301166], [3.12429, 6.495295, 10.301166], [8.174991, -0.823319, 10.301166], [7.637571, 3.134256, 10.301166], [3.365435, 4.518322, 8.283318], [8.473259, -2.811249, 8.367652], [7.933846, 1.153654, 8.283318], [1.684737, 2.296575, 8.283318], [9.614544, 3.375401, 8.283318], [8.165199, -0.869983, 6.371724], [7.590907, 3.144048, 6.371724], [9.885068, 1.424179, 6.068606], [3.708374, 2.527928, 6.371724], [3.134082, 6.541959, 6.371724], [2.869654, 0.011768, 16.662314], [8.429627, 5.660208, 16.662314], [5.649039, -0.031263, 16.662314], [5.64964, 2.835988, 16.359196], [5.650242, 5.703239, 16.662314], [4.262487, 1.437325, 18.573908], [7.074596, -1.424096, 18.573908], [4.224685, 7.096072, 18.573908], [7.036793, 4.234651, 18.573908], [4.237831, -1.39944, 18.658242], [5.64964, 2.835988, 0.010576], [5.630077, 5.660033, 0.010576], [2.826447, 0.031933, 0.010576], [8.472833, 5.640043, 0.010576], [5.669204, 0.011943, 0.010576], [7.036793, 4.234651, 2.028423], [4.237831, -1.39944, 1.944089], [4.262487, 1.437325, 2.028423], [7.074596, -1.424096, 2.028423], [4.224685, 7.096072, 2.028423], [8.429627, 5.660208, 3.940017], [5.649039, -0.031263, 3.940017], [0.002403, 0.01237, 4.243135], [5.650242, 5.703239, 3.940017], [2.869654, 0.011768, 3.940017], [5.957701, 0.894722, 14.230607], [5.34158, 4.777254, 14.230607], [1.943669, 0.32043, 14.230607], [4.237831, -1.39944, 14.533725], [9.355611, 5.351546, 14.230607], [5.110227, 6.800892, 12.319013], [7.331974, 5.120194, 12.319013], [3.967307, 0.551783, 12.319013], [6.189053, -1.128916, 12.319013], [0.002403, 0.01237, 12.234679], [4.237831, -1.39944, 10.301166], [9.308947, 5.361338, 10.301166], [5.947909, 0.848057, 10.301166], [5.351372, 4.823919, 10.301166], [1.990334, 0.310638, 10.301166], [6.189053, -1.128916, 8.283318], [5.64964, 2.835988, 8.367652], [5.110227, 6.800892, 8.283318], [7.331974, 5.120194, 8.283318], [3.967307, 0.551783, 8.283318], [5.34158, 4.777254, 6.371724], [1.943669, 0.32043, 6.371724], [4.237831, -1.39944, 6.068606], [9.355611, 5.351546, 6.371724], [5.957701, 0.894722, 6.371724]]}}, {"cell": "Σ5(100) twist boundary with one Mg", "site": "in place of one Al, 0.0 Å from site 2, 12 neighbours at 2.92–2.98 Å and the next at 3.96", "energy_from_the_grain_eV": -0.27, "k_mesh": [6, 6, 3], "energy_eV": -55422.27486901297, "stress_GPa": [[-0.3798, -0.0, 0.0], [-0.0, -0.3798, 0.0], [0.0, 0.0, -0.1855]], "total_site_moment_bohr_magnetons": 0.0, "start_made_by": "relaxation in the learned potential PET-OMat", "start_angstrom": {"symbols": ["Al", "Al", "Al", "Al", "Al", "Al", "Al", "Al", "Al", "Al", "Al", "Al", "Al", "Al", "Al", "Al", "Al", "Al", "Al", "Al", "Al", "Al", "Al", "Al", "Al", "Al", "Al", "Al", "Al", "Al", "Al", "Al", "Al", "Al", "Al", "Al", "Al", "Al", "Al", "Al", "Al", "Al", "Al", "Al", "Al", "Al", "Al", "Al", "Al", "Al", "Al", "Al", "Al", "Al", "Al", "Al", "Al", "Al", "Al", "Al", "Al", "Al", "Al", "Al", "Al", "Al", "Al", "Al", "Al", "Al", "Al", "Al", "Mg", "Al", "Al", "Al", "Al", "Al", "Al", "Al", "Al", "Al", "Al", "Al", "Al", "Al", "Al", "Al", "Al", "Al", "Al", "Al", "Al", "Al", "Al", "Al", "Al", "Al", "Al", "Al"], "cell": [[8.470856, -2.823619, 0.0], [2.823619, 8.470856, 0.0], [0.0, 0.0, 20.58118]], "positions": [[8.519057, 2.837925, 16.663619], [2.781659, 2.840989, 16.663619], [2.827014, 5.618281, 16.663733], [8.473976, -2.807781, 16.362721], [8.473702, 0.060632, 16.663733], [9.910401, 4.262797, 18.57211], [4.253031, 4.226674, 18.571577], [7.047685, 1.45224, 18.571577], [1.390315, 1.416116, 18.57211], [9.885786, 1.427647, 18.657051], [8.473976, -2.807781, -0.005476], [8.451704, 0.017994, 0.005466], [8.471459, 2.855028, 0.006401], [2.829256, 2.823885, 0.006401], [2.849012, 5.660919, 0.005466], [1.399977, 1.42581, 2.014481], [9.885786, 1.427647, 1.938529], [9.900739, 4.253103, 2.014481], [4.254211, 4.220578, 2.029385], [7.046505, 1.458336, 2.029385], [2.776911, 2.82447, 3.953401], [2.823594, 5.572023, 3.944118], [5.650358, 2.839457, 4.243528], [8.477122, 0.106889, 3.944118], [8.523805, 2.854444, 3.953401], [3.134603, 6.545833, 14.235337], [8.166112, -0.866919, 14.235337], [7.591314, 3.149063, 14.236243], [9.885786, 1.427647, 14.534411], [3.709401, 2.52985, 14.236243], [7.935442, 1.157587, 12.32721], [1.685935, 2.299323, 12.325881], [9.61478, 3.37959, 12.325881], [3.365273, 4.521327, 12.32721], [5.650358, 2.839457, 12.244318], [9.885786, 1.427647, 10.311627], [3.663281, 2.538973, 10.31357], [3.123755, 6.498634, 10.311744], [8.17696, -0.81972, 10.311744], [7.637434, 3.13994, 10.31357], [3.368424, 4.518875, 8.297814], [8.473976, -2.807781, 8.376618], [7.932291, 1.160039, 8.297814], [1.688003, 2.302158, 8.298973], [9.612712, 3.376755, 8.298973], [8.16426, -0.846395, 6.392919], [7.586231, 3.14479, 6.383224], [9.885786, 1.427647, 6.09216], [3.714484, 2.534123, 6.383224], [3.136455, 6.525309, 6.392919], [2.871533, 0.016112, 16.663733], [8.429183, 5.662801, 16.663733], [5.648825, -0.029241, 16.663619], [5.650358, 2.839457, 16.362915], [5.65189, 5.708155, 16.663619], [4.26314, 1.44213, 18.571577], [7.073699, -1.420586, 18.57211], [4.227016, 7.0995, 18.57211], [7.037574, 4.236783, 18.571577], [4.238548, -1.395971, 18.657051], [5.650358, 2.839457, 0.006642], [5.634786, 5.660559, 0.006401], [2.828895, 0.03811, 0.005466], [8.47182, 5.640804, 0.005466], [5.665929, 0.018354, 0.006401], [7.031478, 4.235604, 2.029385], [4.238548, -1.395971, 1.938529], [4.269236, 1.44331, 2.029385], [7.064005, -1.410924, 2.014481], [4.23671, 7.089838, 2.014481], [8.382925, 5.666222, 3.944118], [5.665344, -0.033989, 3.953401], [0.00312, 0.015838, 4.214489], [5.635372, 5.712903, 3.953401], [2.91779, 0.012692, 3.944118], [5.959964, 0.8985, 14.236243], [5.340751, 4.780414, 14.236243], [1.943981, 0.323702, 14.235337], [4.238548, -1.395971, 14.534411], [9.356733, 5.355212, 14.235337], [5.110223, 6.803879, 12.325881], [7.332228, 5.124542, 12.32721], [3.968487, 0.554373, 12.32721], [6.190491, -1.124966, 12.325881], [0.00312, 0.015838, 12.242613], [4.238548, -1.395971, 10.311627], [9.309534, 5.366058, 10.311744], [5.950842, 0.85238, 10.31357], [5.349873, 4.826534, 10.31357], [1.991182, 0.312856, 10.311744], [6.187656, -1.122898, 8.298973], [5.650358, 2.839457, 8.380116], [5.113058, 6.801811, 8.298973], [7.329775, 5.12139, 8.297814], [3.97094, 0.557524, 8.297814], [5.345024, 4.77533, 6.383224], [1.964506, 0.325555, 6.392919], [4.238548, -1.395971, 6.09216], [9.336208, 5.353359, 6.392919], [5.955691, 0.903584, 6.383224]]}, "relaxed_by_dft_angstrom": {"symbols": ["Al", "Al", "Al", "Al", "Al", "Al", "Al", "Al", "Al", "Al", "Al", "Al", "Al", "Al", "Al", "Al", "Al", "Al", "Al", "Al", "Al", "Al", "Al", "Al", "Al", "Al", "Al", "Al", "Al", "Al", "Al", "Al", "Al", "Al", "Al", "Al", "Al", "Al", "Al", "Al", "Al", "Al", "Al", "Al", "Al", "Al", "Al", "Al", "Al", "Al", "Al", "Al", "Al", "Al", "Al", "Al", "Al", "Al", "Al", "Al", "Al", "Al", "Al", "Al", "Al", "Al", "Al", "Al", "Al", "Al", "Al", "Al", "Mg", "Al", "Al", "Al", "Al", "Al", "Al", "Al", "Al", "Al", "Al", "Al", "Al", "Al", "Al", "Al", "Al", "Al", "Al", "Al", "Al", "Al", "Al", "Al", "Al", "Al", "Al", "Al"], "cell": [[8.470856, -2.823619, 0.0], [2.823619, 8.470856, 0.0], [0.0, 0.0, 20.58118]], "positions": [[8.51893, 2.837918, 16.662765], [2.781785, 2.840996, 16.662765], [2.82695, 5.618446, 16.662919], [8.473976, -2.807781, 16.360369], [8.473765, 0.060467, 16.662919], [9.911288, 4.264096, 18.569815], [4.252926, 4.225913, 18.570312], [7.047789, 1.453001, 18.570312], [1.389428, 1.414818, 18.569815], [9.885786, 1.427647, 18.655449], [8.473976, -2.807781, 0.002739], [8.452815, 0.018751, 0.001682], [8.471241, 2.858406, 0.004137], [2.829474, 2.820507, 0.004137], [2.847901, 5.660163, 0.001682], [1.400076, 1.421768, 2.012547], [9.885786, 1.427647, 1.936202], [9.90064, 4.257145, 2.012547], [4.255591, 4.221087, 2.0287], [7.045124, 1.457827, 2.0287], [2.777166, 2.824339, 3.945797], [2.826283, 5.576692, 3.942742], [5.650358, 2.839457, 4.250585], [8.474432, 0.102221, 3.942742], [8.52355, 2.854575, 3.945797], [3.136758, 6.546538, 14.236115], [8.163957, -0.867624, 14.236115], [7.591208, 3.148727, 14.235398], [9.885786, 1.427647, 14.536692], [3.709507, 2.530187, 14.235398], [7.935621, 1.15713, 12.328268], [1.684071, 2.301084, 12.329111], [9.616644, 3.37783, 12.329111], [3.365094, 4.521784, 12.328268], [5.650358, 2.839457, 12.245807], [9.885786, 1.427647, 10.311255], [3.663002, 2.539872, 10.314874], [3.123999, 6.499173, 10.315307], [8.176716, -0.82026, 10.315307], [7.637713, 3.139041, 10.314874], [3.367929, 4.519362, 8.29799], [8.473976, -2.807781, 8.378489], [7.932786, 1.159552, 8.29799], [1.689156, 2.30171, 8.299958], [9.611559, 3.377204, 8.299958], [8.169926, -0.842907, 6.39923], [7.589499, 3.14021, 6.382926], [9.885786, 1.427647, 6.087644], [3.711216, 2.538704, 6.382926], [3.130789, 6.52182, 6.39923], [2.871368, 0.016049, 16.662919], [8.429347, 5.662864, 16.662919], [5.648819, -0.029116, 16.662765], [5.650358, 2.839457, 16.36035], [5.651896, 5.708029, 16.662765], [4.263901, 1.442025, 18.570312], [7.074997, -1.421473, 18.569815], [4.225718, 7.100387, 18.569815], [7.036814, 4.236888, 18.570312], [4.238548, -1.395971, 18.655449], [5.650358, 2.839457, 0.006209], [5.631408, 5.66034, 0.004137], [2.829651, 0.037, 0.001682], [8.471064, 5.641914, 0.001682], [5.669307, 0.018573, 0.004137], [7.031988, 4.234224, 2.0287], [4.238548, -1.395971, 1.936202], [4.268727, 1.44469, 2.0287], [7.068046, -1.410825, 2.012547], [4.232669, 7.089739, 2.012547], [8.387593, 5.663531, 3.942742], [5.665476, -0.033735, 3.945797], [0.00312, 0.015838, 4.236788], [5.63524, 5.712649, 3.945797], [2.913122, 0.015383, 3.942742], [5.959627, 0.898607, 14.235398], [5.341088, 4.780307, 14.235398], [1.943276, 0.325857, 14.236115], [4.238548, -1.395971, 14.536692], [9.357439, 5.353056, 14.236115], [5.111985, 6.805743, 12.329111], [7.332684, 5.124721, 12.328268], [3.968031, 0.554193, 12.328268], [6.18873, -1.12683, 12.329111], [0.00312, 0.015838, 12.245653], [4.238548, -1.395971, 10.311255], [9.310074, 5.365815, 10.315307], [5.949942, 0.852102, 10.314874], [5.350773, 4.826812, 10.314874], [1.990641, 0.313098, 10.315307], [6.188105, -1.121744, 8.299958], [5.650358, 2.839457, 8.381013], [5.11261, 6.800658, 8.299958], [7.330263, 5.121885, 8.29799], [3.970453, 0.557028, 8.29799], [5.349604, 4.778598, 6.382926], [1.967994, 0.319888, 6.39923], [4.238548, -1.395971, 6.087644], [9.332721, 5.359025, 6.39923], [5.951111, 0.900316, 6.382926]]}}, {"cell": "Σ5(100) twist boundary with one Mg", "site": "in place of one Al, 0.0 Å from site 3, with like sites only 2.79 Å apart, 12 neighbours at 2.80–2.98 Å and the next at 3.92", "energy_from_the_grain_eV": -0.044, "k_mesh": [6, 6, 3], "energy_eV": -55422.0471596413, "stress_GPa": [[-0.3787, 0.0101, -0.0112], [0.0101, -0.4252, -0.0048], [-0.0112, -0.0048, -0.2196]], "total_site_moment_bohr_magnetons": 0.0, "start_made_by": "relaxation in the learned potential PET-OMat", "start_angstrom": {"symbols": ["Al", "Al", "Al", "Al", "Al", "Al", "Al", "Al", "Al", "Al", "Al", "Al", "Al", "Al", "Al", "Al", "Al", "Al", "Al", "Al", "Al", "Al", "Al", "Al", "Al", "Al", "Al", "Al", "Al", "Al", "Al", "Al", "Al", "Al", "Al", "Al", "Al", "Al", "Al", "Al", "Al", "Al", "Mg", "Al", "Al", "Al", "Al", "Al", "Al", "Al", "Al", "Al", "Al", "Al", "Al", "Al", "Al", "Al", "Al", "Al", "Al", "Al", "Al", "Al", "Al", "Al", "Al", "Al", "Al", "Al", "Al", "Al", "Al", "Al", "Al", "Al", "Al", "Al", "Al", "Al", "Al", "Al", "Al", "Al", "Al", "Al", "Al", "Al", "Al", "Al", "Al", "Al", "Al", "Al", "Al", "Al", "Al", "Al", "Al", "Al"], "cell": [[8.470856, -2.823619, 0.0], [2.823619, 8.470856, 0.0], [0.0, 0.0, 20.58118]], "positions": [[8.518486, 2.837787, 16.671679], [2.77924, 2.835778, 16.670646], [2.824871, 5.615462, 16.670533], [8.472143, -2.809051, 16.370809], [8.471567, 0.059454, 16.671505], [9.908197, 4.263402, 18.57751], [4.247606, 4.22407, 18.578169], [7.044212, 1.451572, 18.577668], [1.385222, 1.411641, 18.578725], [9.882867, 1.424906, 18.661997], [8.469844, -2.811202, 0.011419], [8.448808, 0.011895, 0.008306], [8.469942, 2.855491, 0.0087], [2.82254, 2.814969, 0.009969], [2.841589, 5.660091, 0.010607], [1.385884, 1.410921, 2.02357], [9.881683, 1.421531, 1.935611], [9.904265, 4.26002, 2.025608], [4.243196, 4.22433, 2.029335], [7.041936, 1.447048, 2.01601], [2.770762, 2.835503, 3.940683], [2.813419, 5.616923, 3.936424], [5.635445, 2.843632, 4.223827], [8.462372, 0.053731, 3.92538], [8.506618, 2.82724, 3.921262], [3.139105, 6.544386, 14.244402], [8.167837, -0.864707, 14.243398], [7.595266, 3.155513, 14.245672], [9.887058, 1.428101, 14.541032], [3.71354, 2.535996, 14.243134], [7.940728, 1.165562, 12.341884], [1.692787, 2.302431, 12.338586], [9.623915, 3.387212, 12.335567], [3.380917, 4.526995, 12.336049], [5.655035, 2.848939, 12.25377], [9.921941, 1.436172, 10.337738], [3.673215, 2.541338, 10.320066], [3.140872, 6.505862, 10.31651], [8.184947, -0.835542, 10.341757], [7.642471, 3.168383, 10.332667], [3.360777, 4.522219, 8.283612], [8.48703, -2.806109, 8.376634], [7.950252, 1.158297, 8.292729], [1.728388, 2.258168, 8.291655], [9.642036, 3.42759, 8.288704], [8.179282, -0.899632, 6.346559], [7.583645, 3.187763, 6.339907], [9.880504, 1.429675, 6.048599], [3.709766, 2.534965, 6.366357], [3.142817, 6.5392, 6.36634], [2.869332, 0.013464, 16.673666], [8.427334, 5.661724, 16.67219], [5.646738, -0.029968, 16.671159], [5.648788, 2.839988, 16.371319], [5.649393, 5.707205, 16.674781], [4.259897, 1.43892, 18.579523], [7.071015, -1.422405, 18.57894], [4.221184, 7.098726, 18.579101], [7.033349, 4.235549, 18.57929], [4.234811, -1.398633, 18.664572], [5.644044, 2.837426, 0.010809], [5.6244, 5.658941, 0.01155], [2.822575, 0.030439, 0.012538], [8.468723, 5.638334, 0.010961], [5.663909, 0.010778, 0.012455], [7.028613, 4.23513, 2.023846], [4.231306, -1.403097, 1.942163], [4.256919, 1.439005, 2.026341], [7.069207, -1.430145, 2.02299], [4.218855, 7.095619, 2.026905], [8.419599, 5.650213, 3.938084], [5.643614, -0.038765, 3.924266], [0.001993, 0.009486, 4.234631], [5.63987, 5.706645, 3.939568], [2.865747, 0.013056, 3.933116], [5.961438, 0.903277, 14.246212], [5.348707, 4.784462, 14.246628], [1.944068, 0.327132, 14.246268], [4.238932, -1.393215, 14.544872], [9.360364, 5.358947, 14.244611], [5.116727, 6.808272, 12.335502], [7.337158, 5.135247, 12.336851], [3.966825, 0.560114, 12.33847], [6.190081, -1.120714, 12.338575], [0.008487, 0.013684, 12.254445], [4.240223, -1.392511, 10.311092], [9.31797, 5.378817, 10.317897], [5.931355, 0.851315, 10.340737], [5.358056, 4.835081, 10.311508], [2.000453, 0.309849, 10.319885], [6.187148, -1.133604, 8.272785], [5.637965, 2.856645, 8.373719], [5.113509, 6.802801, 8.290143], [7.335959, 5.132142, 8.284796], [3.977423, 0.554471, 8.283928], [5.342359, 4.786947, 6.374335], [1.95335, 0.302548, 6.367298], [4.237771, -1.396193, 6.060118], [9.365352, 5.362961, 6.362697], [5.94049, 0.908513, 6.337461]]}, "relaxed_by_dft_angstrom": {"symbols": ["Al", "Al", "Al", "Al", "Al", "Al", "Al", "Al", "Al", "Al", "Al", "Al", "Al", "Al", "Al", "Al", "Al", "Al", "Al", "Al", "Al", "Al", "Al", "Al", "Al", "Al", "Al", "Al", "Al", "Al", "Al", "Al", "Al", "Al", "Al", "Al", "Al", "Al", "Al", "Al", "Al", "Al", "Mg", "Al", "Al", "Al", "Al", "Al", "Al", "Al", "Al", "Al", "Al", "Al", "Al", "Al", "Al", "Al", "Al", "Al", "Al", "Al", "Al", "Al", "Al", "Al", "Al", "Al", "Al", "Al", "Al", "Al", "Al", "Al", "Al", "Al", "Al", "Al", "Al", "Al", "Al", "Al", "Al", "Al", "Al", "Al", "Al", "Al", "Al", "Al", "Al", "Al", "Al", "Al", "Al", "Al", "Al", "Al", "Al", "Al"], "cell": [[8.470856, -2.823619, 0.0], [2.823619, 8.470856, 0.0], [0.0, 0.0, 20.58118]], "positions": [[8.514586, 2.834957, 16.674187], [2.776321, 2.836614, 16.668597], [2.821611, 5.616456, 16.671273], [8.470926, -2.806787, 16.369643], [8.468472, 0.059913, 16.671723], [9.906014, 4.260855, 18.578416], [4.247278, 4.223147, 18.577005], [7.044029, 1.449439, 18.579926], [1.385333, 1.411245, 18.578158], [9.881014, 1.423215, 18.663638], [8.468964, -2.811655, 0.011222], [8.447758, 0.012797, 0.010517], [8.468568, 2.856911, 0.010672], [2.820488, 2.815418, 0.011665], [2.842214, 5.658359, 0.010663], [1.383875, 1.40887, 2.026099], [9.881873, 1.42313, 1.93803], [9.906057, 4.260612, 2.026456], [4.24558, 4.22258, 2.029184], [7.040216, 1.44938, 2.019827], [2.774775, 2.835559, 3.936998], [2.820671, 5.618254, 3.936803], [5.639972, 2.841477, 4.232799], [8.467672, 0.057593, 3.925575], [8.511226, 2.831414, 3.921521], [3.142881, 6.547536, 14.245669], [8.170018, -0.864156, 14.242323], [7.596893, 3.154991, 14.244864], [9.887513, 1.430859, 14.547726], [3.715356, 2.534142, 14.243503], [7.940258, 1.161906, 12.332541], [1.694065, 2.302327, 12.338662], [9.622532, 3.384485, 12.337864], [3.373637, 4.527272, 12.337927], [5.652785, 2.844856, 12.254459], [9.910051, 1.435522, 10.333036], [3.67026, 2.543617, 10.318728], [3.135754, 6.504526, 10.312852], [8.18636, -0.835769, 10.331406], [7.637649, 3.159604, 10.329453], [3.359078, 4.525597, 8.288167], [8.482721, -2.799265, 8.371617], [7.951904, 1.157168, 8.286897], [1.723029, 2.270988, 8.294021], [9.637087, 3.417716, 8.291438], [8.177845, -0.891296, 6.349496], [7.582562, 3.179585, 6.343457], [9.903111, 1.437276, 6.050363], [3.711223, 2.53456, 6.368608], [3.145499, 6.550293, 6.369211], [2.868343, 0.012889, 16.674252], [8.42344, 5.659567, 16.669007], [5.646485, -0.030957, 16.671587], [5.648355, 2.839504, 16.370944], [5.645836, 5.707244, 16.672136], [4.259882, 1.43914, 18.577761], [7.070958, -1.425358, 18.57708], [4.219278, 7.097153, 18.577886], [7.031749, 4.235064, 18.577633], [4.234415, -1.39923, 18.663181], [5.643757, 2.837237, 0.011373], [5.624028, 5.660538, 0.010373], [2.821685, 0.032072, 0.011081], [8.467918, 5.639076, 0.010894], [5.664207, 0.011138, 0.00976], [7.029791, 4.235571, 2.025986], [4.232166, -1.401059, 1.941155], [4.255777, 1.437991, 2.025308], [7.069936, -1.42676, 2.024816], [4.219477, 7.093785, 2.026167], [8.422906, 5.657541, 3.934811], [5.643476, -0.032711, 3.92551], [-0.000666, 0.013317, 4.236248], [5.643919, 5.707678, 3.937348], [2.863085, 0.012237, 3.931748], [5.966902, 0.904127, 14.246588], [5.348899, 4.783625, 14.243199], [1.946403, 0.328437, 14.245163], [4.240504, -1.390313, 14.544813], [9.362439, 5.358839, 14.243212], [5.118075, 6.806713, 12.334563], [7.336438, 5.131427, 12.335361], [3.971351, 0.55496, 12.338683], [6.191982, -1.123361, 12.338427], [0.011722, 0.014506, 12.251881], [4.241017, -1.394337, 10.310671], [9.315126, 5.371628, 10.316127], [5.937262, 0.850207, 10.329115], [5.352579, 4.833756, 10.312825], [2.000525, 0.310568, 10.315054], [6.183602, -1.141854, 8.279785], [5.637366, 2.855028, 8.371059], [5.117068, 6.807188, 8.290283], [7.333909, 5.122562, 8.288888], [3.982647, 0.553881, 8.286751], [5.337746, 4.793281, 6.374604], [1.956726, 0.313091, 6.370739], [4.240049, -1.396646, 6.066817], [9.359966, 5.355203, 6.363397], [5.944162, 0.901271, 6.347941]]}}, {"cell": "Σ5(100) twist boundary with one Mg", "site": "in place of one Al, 0.3 Å from site 1, with like sites only 2.62 Å apart, 11 neighbours at 2.70–3.25 Å and the next at 3.63", "energy_from_the_grain_eV": 0.024, "k_mesh": [6, 6, 3], "energy_eV": -55421.98045025404, "stress_GPa": [[-0.3915, -0.0289, 0.1239], [-0.0289, -0.3178, -0.3129], [0.1239, -0.3129, -0.2044]], "total_site_moment_bohr_magnetons": 0.0, "start_made_by": "relaxation in the learned potential PET-OMat", "start_angstrom": {"symbols": ["Al", "Al", "Al", "Al", "Al", "Al", "Al", "Al", "Al", "Al", "Al", "Al", "Al", "Al", "Al", "Al", "Al", "Al", "Al", "Al", "Al", "Al", "Al", "Al", "Al", "Al", "Al", "Al", "Al", "Al", "Al", "Al", "Al", "Al", "Al", "Al", "Al", "Al", "Al", "Al", "Al", "Al", "Al", "Al", "Al", "Al", "Mg", "Al", "Al", "Al", "Al", "Al", "Al", "Al", "Al", "Al", "Al", "Al", "Al", "Al", "Al", "Al", "Al", "Al", "Al", "Al", "Al", "Al", "Al", "Al", "Al", "Al", "Al", "Al", "Al", "Al", "Al", "Al", "Al", "Al", "Al", "Al", "Al", "Al", "Al", "Al", "Al", "Al", "Al", "Al", "Al", "Al", "Al", "Al", "Al", "Al", "Al", "Al", "Al", "Al"], "cell": [[8.470856, -2.823619, 0.0], [2.823619, 8.470856, 0.0], [0.0, 0.0, 20.58118]], "positions": [[8.551289, 2.746493, 16.675889], [2.817572, 2.740516, 16.663705], [2.8965, 5.536643, 16.620314], [8.47427, -2.850827, 16.378616], [8.542535, -0.019482, 16.695333], [9.967019, 4.162922, 18.562982], [4.299515, 4.131862, 18.568874], [7.093491, 1.349137, 18.576924], [1.443114, 1.312205, 18.590565], [9.957342, 1.336119, 18.65294], [8.531117, -2.913831, 0.009415], [8.522012, -0.091345, 0.010459], [8.541737, 2.736636, 0.000918], [2.897718, 2.695941, 0.001854], [2.914867, 5.554091, 0.00378], [1.458402, 1.280588, 2.013905], [9.990369, 1.305616, 1.93032], [10.007426, 4.140798, 2.018947], [4.309286, 4.105462, 2.030592], [7.090454, 1.308715, 2.00236], [2.813258, 2.711927, 3.954829], [2.955377, 5.514857, 4.019192], [5.607422, 2.682761, 4.134995], [8.556132, -0.057274, 3.900087], [8.60522, 2.673188, 3.824969], [3.072546, 6.628602, 14.229259], [8.105447, -0.778381, 14.24583], [7.561231, 3.25356, 14.286522], [9.850341, 1.454732, 14.527024], [3.683539, 2.634722, 14.213166], [7.877812, 1.264087, 12.343735], [1.634868, 2.396752, 12.337358], [9.555195, 3.476918, 12.329111], [3.309804, 4.626011, 12.31584], [5.612383, 2.954527, 12.252368], [9.815397, 1.529637, 10.321015], [3.617229, 2.655566, 10.31191], [3.057144, 6.621381, 10.317774], [8.122663, -0.690355, 10.318343], [7.577755, 3.256903, 10.320605], [3.26945, 4.640678, 8.330359], [8.441981, -2.666827, 8.389671], [7.870407, 1.298123, 8.270915], [1.627258, 2.403917, 8.290562], [9.526688, 3.517869, 8.306332], [8.106349, -0.721216, 6.37659], [7.52939, 3.379709, 6.188562], [9.862713, 1.451453, 6.070414], [3.680548, 2.645847, 6.408873], [3.002851, 6.666747, 6.40534], [2.902129, -0.078119, 16.67699], [8.465395, 5.567059, 16.665266], [5.717075, -0.111241, 16.622797], [5.650592, 2.797067, 16.379524], [5.720317, 5.62843, 16.695244], [4.3172, 1.333794, 18.563473], [7.122541, -1.51451, 18.572959], [4.271334, 6.999862, 18.577617], [7.089509, 4.135679, 18.589292], [4.306183, -1.489169, 18.657683], [5.693067, 2.724906, 0.000304], [5.69607, 5.556113, 0.011421], [2.890458, -0.093313, 0.013266], [8.542244, 5.529927, 0.009363], [5.726037, -0.100463, 0.012077], [7.106224, 4.105978, 1.979565], [4.324407, -1.517345, 1.967507], [4.312755, 1.293748, 2.039593], [7.130498, -1.539293, 2.031206], [4.301307, 6.960381, 2.038199], [8.508177, 5.486757, 3.953213], [5.73932, -0.181486, 4.015149], [0.021951, -0.04746, 4.2199], [5.776603, 5.539214, 3.930638], [2.910715, -0.13047, 3.946131], [5.898907, 0.981233, 14.232373], [5.278673, 4.870457, 14.246066], [1.916482, 0.428701, 14.286316], [4.202218, -1.367339, 14.525928], [9.328955, 5.458773, 14.21361], [5.054654, 6.911806, 12.34316], [7.279127, 5.220693, 12.335303], [3.911738, 0.655725, 12.33139], [6.13688, -1.018582, 12.316233], [-0.032562, 0.128007, 12.25202], [4.17106, -1.287024, 10.323309], [9.260266, 5.483475, 10.323848], [5.888137, 0.984142, 10.318806], [5.286265, 4.949811, 10.317209], [1.939702, 0.433938, 10.324924], [6.135721, -0.978094, 8.347958], [5.607176, 2.982909, 8.357551], [5.023152, 6.942686, 8.297606], [7.255295, 5.266241, 8.308911], [3.891716, 0.667263, 8.304509], [5.155995, 4.947319, 6.393668], [1.901725, 0.444121, 6.323932], [4.173952, -1.388755, 6.109715], [9.352659, 5.577038, 6.43706], [5.855792, 0.975275, 6.394808]]}, "relaxed_by_dft_angstrom": {"symbols": ["Al", "Al", "Al", "Al", "Al", "Al", "Al", "Al", "Al", "Al", "Al", "Al", "Al", "Al", "Al", "Al", "Al", "Al", "Al", "Al", "Al", "Al", "Al", "Al", "Al", "Al", "Al", "Al", "Al", "Al", "Al", "Al", "Al", "Al", "Al", "Al", "Al", "Al", "Al", "Al", "Al", "Al", "Al", "Al", "Al", "Al", "Mg", "Al", "Al", "Al", "Al", "Al", "Al", "Al", "Al", "Al", "Al", "Al", "Al", "Al", "Al", "Al", "Al", "Al", "Al", "Al", "Al", "Al", "Al", "Al", "Al", "Al", "Al", "Al", "Al", "Al", "Al", "Al", "Al", "Al", "Al", "Al", "Al", "Al", "Al", "Al", "Al", "Al", "Al", "Al", "Al", "Al", "Al", "Al", "Al", "Al", "Al", "Al", "Al", "Al"], "cell": [[8.470856, -2.823619, 0.0], [2.823619, 8.470856, 0.0], [0.0, 0.0, 20.58118]], "positions": [[8.551028, 2.751255, 16.669653], [2.817557, 2.74769, 16.668868], [2.889784, 5.535986, 16.634005], [8.493524, -2.864422, 16.37633], [8.535941, -0.021741, 16.688115], [9.964248, 4.161143, 18.565972], [4.304042, 4.130195, 18.57478], [7.096543, 1.352952, 18.571971], [1.442141, 1.309135, 18.583182], [9.947762, 1.334757, 18.657007], [8.534022, -2.923132, 0.011549], [8.514248, -0.095637, 0.007586], [8.533549, 2.743854, 0.002378], [2.889596, 2.701673, 0.005999], [2.909557, 5.557548, 0.007051], [1.453816, 1.289799, 2.014488], [9.967933, 1.309429, 1.928942], [9.98692, 4.140439, 2.023296], [4.307993, 4.115952, 2.024193], [7.093381, 1.314843, 2.003853], [2.816471, 2.720703, 3.940239], [2.931545, 5.511747, 3.994367], [5.637094, 2.702211, 4.150065], [8.541696, -0.062813, 3.902424], [8.589074, 2.678613, 3.841258], [3.081551, 6.622821, 14.238241], [8.107637, -0.784535, 14.237957], [7.558792, 3.251149, 14.277963], [9.848316, 1.477903, 14.531212], [3.675014, 2.629177, 14.215764], [7.878643, 1.261722, 12.3433], [1.633083, 2.397032, 12.329607], [9.55986, 3.475956, 12.33397], [3.307285, 4.623636, 12.321019], [5.609718, 2.943818, 12.252526], [9.816539, 1.537049, 10.317752], [3.610123, 2.651512, 10.315262], [3.060484, 6.612903, 10.318765], [8.117653, -0.69926, 10.316028], [7.5828, 3.250606, 10.317133], [3.280819, 4.640363, 8.321406], [8.438126, -2.682758, 8.38827], [7.871178, 1.285262, 8.275219], [1.626448, 2.407292, 8.29572], [9.5509, 3.507186, 8.295487], [8.111067, -0.734463, 6.382691], [7.532843, 3.371271, 6.223999], [9.860636, 1.482081, 6.077239], [3.674206, 2.653326, 6.400878], [3.038642, 6.661189, 6.389045], [2.903276, -0.070912, 16.667506], [8.465207, 5.568894, 16.667205], [5.713273, -0.111881, 16.634066], [5.671467, 2.784389, 16.379433], [5.713057, 5.626629, 16.690157], [4.313978, 1.3357, 18.566652], [7.126338, -1.519211, 18.574171], [4.275526, 7.001559, 18.572425], [7.090561, 4.134686, 18.584064], [4.300091, -1.488935, 18.656501], [5.701949, 2.723402, 0.003563], [5.690475, 5.55709, 0.009571], [2.887088, -0.082851, 0.011722], [8.533403, 5.528999, 0.008967], [5.724567, -0.098515, 0.00821], [7.094733, 4.114374, 1.998672], [4.309885, -1.515762, 1.962731], [4.316094, 1.306036, 2.03316], [7.128128, -1.547518, 2.02671], [4.293061, 6.979204, 2.043118], [8.493431, 5.490049, 3.955901], [5.730182, -0.179726, 3.993732], [0.042104, -0.06372, 4.222116], [5.75178, 5.565101, 3.94059], [2.918099, -0.106652, 3.950762], [5.906746, 0.978213, 14.240964], [5.283253, 4.862591, 14.24063], [1.91117, 0.42437, 14.274526], [4.205167, -1.346219, 14.530638], [9.324819, 5.452327, 14.216196], [5.053981, 6.906411, 12.341384], [7.280072, 5.221897, 12.333234], [3.914869, 0.6522, 12.335831], [6.133243, -1.020972, 12.321583], [-0.037229, 0.11978, 12.248991], [4.173367, -1.282136, 10.320421], [9.257989, 5.479944, 10.320066], [5.887992, 0.969701, 10.318646], [5.287068, 4.941715, 10.319162], [1.94048, 0.428272, 10.324086], [6.129939, -0.990455, 8.32567], [5.600081, 2.962581, 8.368854], [5.037757, 6.941599, 8.299909], [7.265769, 5.256739, 8.315771], [3.902101, 0.671737, 8.292678], [5.18672, 4.944567, 6.411943], [1.90382, 0.448894, 6.336505], [4.187592, -1.345581, 6.111796], [9.352096, 5.552257, 6.43019], [5.87178, 0.97527, 6.379426]]}}], "run_times": ["r²SCAN equation of state in the DFT code (1 atoms): 5 s on 16 vCPUs (AMD EPYC).", "vibrations with the learned potential PET-OMat (108 atoms): 67 s on 16 vCPUs (Intel Xeon).", "search for sites, and vibrations, with the learned potential PET-OMat, 4 runs (88 to 108 atoms): 81 to 209 s each on 16 vCPUs (Intel Xeon).", "r²SCAN relaxation, 14 runs (88 to 108 atoms): 35 to 313 s each on 16 vCPUs (AMD EPYC, Intel Xeon).", "search for the boundary's structure with the learned potential PET-OMat, 3 runs (88 to 100 atoms): 37 to 52 s each on 16 vCPUs (Intel Xeon)."]}